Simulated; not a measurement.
{"series": "the passivants of one O vacancy (at O101, a vacancy of O) in a stack of amorphous Al₂O₃ on amorphous InGaZnO₄, by the passivant", "what_changes": "the passivant", "about": "These values are gathered from the members' own records, and the series may have further members that aren't given here. A pair of members is compared in the methods that have both. The methods disagree on it if two put it in opposite orders, each by more than any stated margin, and it's otherwise too close to tell if one is within that margin. Signs are counted likewise. A percentage is null where the mean size is within the margin. Agreement between methods doesn't show that they're right.", "quantities": [{"quantity": "the binding energy against the free atoms or radicals, in eV, with the Fermi level at mid-gap in amorphous InGaZnO₄", "methods_and_checks": ["Plane-wave PAW DFT, with waves that fade out about a cutoff of 510 eV and end at 561, the one k-point (¼, ¼, ¼) and 0.01 eV of Gaussian smearing. The meta-GGA r²SCAN and the screened hybrid HSE06 each relaxed all the atoms, at a fixed lattice. The learned potential PET-MAD proposed the forms. Each defect is in its lowest held charge, and a group such as OH is whole unless a note says otherwise. A layer's band edges are calculated apart, in the same functional on a k-mesh, and lined up by the potential at its inner atoms. They are the bulk material's, and lack a thin layer's confinement, though a monolayer's are those of the lone sheet. A crystal's have r²SCAN's shift from spin–orbit coupling, which nothing else has, and a glass's lie in the tails of its bands. Against 10 measured activation energies of H₂'s reaction with dangling bonds and of the H's loss, with zero-point terms, HSE06 was 0.35 eV off on average (16% of their size). That missed our marks, but beat predicting no change between like cases. The others' mean misses were: HISS 0.36 eV (17%), r²SCAN 0.39 eV (18%). At the Si and Ge of a channel, its barriers counted from H₂ in the gas were on average 0.33 eV too low (21%), and its energies to free an H atom 0.48 eV too high (18%). Some of the measured barriers count from H₂ dissolved in the oxide, which could move that first error by 0.1 eV (6%) either way. Those are all in Si, SiGe, SiC or SiO₂, and no other material's, passivant's or step's energy was checked. r²SCAN's anharmonic X–H stretches were on average 2.6% from 12 measured ones, some of them on free surfaces. That failed our check, as it did no better between like cases than predicting no change. Against 10 measured levels of dangling bonds at Si and SiC under SiO₂, HSE06 was 0.58 eV off on average (28% of the gap). That failed our check, as it did no better between like cases than predicting no change. On Si its +1/0 levels were on average 0.31 eV too low (28%), and its 0/−1 levels 0.13 eV too high (12%). Against 46 measured levels of main-group defects in bulk crystals, placed in the middle of such stacks' channels, HSE06 gave a value for 43, and was 0.13 eV off on average (7% of the gap). That missed our marks, but beat predicting no change between like cases. Against 24 measured levels of transition metals placed likewise, HSE06 was 0.18 eV off on average (13% of the gap). That passed our check. Against 9 measured levels in insulators, which are less surely assigned, HSE06 gave a value for 7, and was 0.54 eV off on average (8% of the insulator's calculated gap), mostly too low. That missed our marks, but beat predicting no change between like cases. Against 36 measured valence offsets at insulators, HSE06 was 0.73 eV off on average (36% of their size), mostly too low. That missed our marks, but beat predicting no change between like cases. HSE06's isotropic hyperfine couplings were a median of 22% from 9 measured ones. That missed our marks, but beat predicting no change between like cases. For amorphous Al₂O₃ on amorphous InGaZnO₄, the HSE06 barrier for holes from amorphous InGaZnO₄ into amorphous Al₂O₃, as a mean over its interfaces, is 1.21 eV (127%) under one laboratory's measurement, and has the opposite sign, so which side's band edge is the higher is probably wrong here."], "members": [{"member": "2 F", "note": "At mid-gap HSE06 has the charge +2 when bare, and 0 with the passivant. Bare: In HSE06's charge +2, +1 and 0 the atoms that have moved or rebonded reach nearly or right across the cell, so that form may need its own periodic images. Bare: In HSE06 these atoms have left their sites in the clean stack, by up to 1.8 Å: in charge +2, +1 and 0, Al178. The energies and levels of such a charge include that rearrangement. Bare: In charge +2 the atoms ended in different forms in HSE06 and r²SCAN, so part of their difference is one of structure. Bare: In HSE06's charge +2, +1 and 0 the stack has rebonded well beyond the defect, and an atom over 5 Å away has moved by over 1 Å. Its energy and levels include that rearrangement. ", "HSE06": 5.56, "HISS": 5.8, "r²SCAN": 6.6}, {"member": "2 H", "note": "At mid-gap HSE06 has the charge +2 when bare, and +4 with the passivant. Bare: In HSE06's charge +2, +1 and 0 the atoms that have moved or rebonded reach nearly or right across the cell, so that form may need its own periodic images. In HSE06's charge +4 the passivant has left the vacancy's neighbours, and bonds only to O70 and O246. That charge's energies and levels are those of the open vacancy with the passivant beside it. In HSE06's charge +3 the passivant has left the vacancy's neighbours, and bonds only to O70 and O246. That charge's energies and levels are those of the open vacancy with the passivant beside it. In HSE06's charge +2 the passivant has left the vacancy's neighbours, and bonds only to O70 and O193. That charge's energies and levels are those of the open vacancy with the passivant beside it. Bare: In HSE06 charge +2 lies 0.25 eV lower, by its relaxation alone, once the defect has moved to a site nearby, which isn't counted here. Bare: In HSE06 these atoms have left their sites in the clean stack, by up to 1.8 Å: in charge +2, +1 and 0, Al178. The energies and levels of such a charge include that rearrangement. Bare: In charge +2 the atoms ended in different forms in HSE06 and r²SCAN, so part of their difference is one of structure. Bare: In HSE06's charge +2, +1 and 0 the stack has rebonded well beyond the defect, and an atom over 5 Å away has moved by over 1 Å. Its energy and levels include that rearrangement. With the passivant: In HSE06 these atoms have left their sites in the clean stack, by up to 1.9 Å: in charge +4, Ga14 and Al178; in charge +3 and +2, Al178 and O246. The energies and levels of such a charge include that rearrangement. With the passivant: In charge +2 the atoms ended in different forms in HSE06 and r²SCAN, so part of their difference is one of structure. With the passivant: In HSE06's charge +4, +3 and +2 the stack has rebonded well beyond the defect, and an atom over 5 Å away has moved by over 1 Å. Its energy and levels include that rearrangement. ", "HSE06": 7.01, "HISS": 7.06, "r²SCAN": 6.37}, {"member": "Cl", "note": "At mid-gap HSE06 has the charge +2 when bare, and +1 with the passivant. Bare: In HSE06's charge +2, +1 and 0 the atoms that have moved or rebonded reach nearly or right across the cell, so that form may need its own periodic images. Bare: In HSE06 these atoms have left their sites in the clean stack, by up to 1.8 Å: in charge +2, +1 and 0, Al178. The energies and levels of such a charge include that rearrangement. Bare: In charge +2 the atoms ended in different forms in HSE06 and r²SCAN, so part of their difference is one of structure. Bare: In HSE06's charge +2, +1 and 0 the stack has rebonded well beyond the defect, and an atom over 5 Å away has moved by over 1 Å. Its energy and levels include that rearrangement. With the passivant: In HSE06 these atoms have left their sites in the clean stack, by up to 1.7 Å: in charge +1, Al178. The energies and levels of such a charge include that rearrangement. With the passivant: In HSE06's charge +1 the stack has rebonded well beyond the defect, and an atom over 5 Å away has moved by over 1 Å. Its energy and levels include that rearrangement. "}, {"member": "F", "note": "At mid-gap HSE06 has the charge +2 when bare, and +1 with the passivant. Bare: In HSE06's charge +2, +1 and 0 the atoms that have moved or rebonded reach nearly or right across the cell, so that form may need its own periodic images. Bare: In HSE06 these atoms have left their sites in the clean stack, by up to 1.8 Å: in charge +2, +1 and 0, Al178. The energies and levels of such a charge include that rearrangement. Bare: In charge +2 the atoms ended in different forms in HSE06 and r²SCAN, so part of their difference is one of structure. Bare: In HSE06's charge +2, +1 and 0 the stack has rebonded well beyond the defect, and an atom over 5 Å away has moved by over 1 Å. Its energy and levels include that rearrangement. With the passivant: In HSE06 these atoms have left their sites in the clean stack, by up to 1.6 Å: in charge +1, Al178. The energies and levels of such a charge include that rearrangement. With the passivant: In HSE06's charge +1 the stack has rebonded well beyond the defect, and an atom over 5 Å away has moved by over 1 Å. Its energy and levels include that rearrangement. ", "HSE06": 3.26, "HISS": 3.3, "r²SCAN": 3.8}, {"member": "H", "note": "At mid-gap HSE06 has the charge +2 when bare, and +3 with the passivant. In HSE06's charge +3 the passivant has left the vacancy's neighbours, and bonds only to O70. The vacancy has itself moved or spread, so that charge's energies and levels include a rearrangement. In HSE06's charge +2 the passivant has left the vacancy's neighbours, and bonds only to O193. That charge's energies and levels are those of the open vacancy with the passivant beside it. In HSE06's charge +1 the passivant has left the vacancy's neighbours, and bonds only to O193. That charge's energies and levels are those of the open vacancy with the passivant beside it. This site's other passivants may count from the higher form, so their energies needn't compare with these. Bare: In HSE06's charge +2 the form given has rebonded, so that the defect left the site at which it was made, or spread into the glass. A level to a charge that stayed includes that rearrangement, which needn't be undone when the carrier returns. Bare: In HSE06 these atoms have left their sites in the clean stack, by up to 1.7 Å: in charge +1 and 0, Al178. The energies and levels of such a charge include that rearrangement. Bare: In HSE06's charge +1 and 0 the stack has rebonded well beyond the defect, and an atom over 5 Å away has moved by over 1 Å. Its energy and levels include that rearrangement. With the passivant: In HSE06 these atoms have left their sites in the clean stack, by up to 1.9 Å: in charge +3, Zn59, O113, Al178 and O216; in charge +2 and +1, O113, Al178 and O246. The energies and levels of such a charge include that rearrangement. With the passivant: In HSE06's charge +3, +2 and +1 the stack has rebonded well beyond the defect, and an atom over 5 Å away has moved by over 1 Å. Its energy and levels include that rearrangement.", "HSE06": 3.83, "HISS": 3.98, "r²SCAN": 3.42}, {"member": "H and F", "note": "At mid-gap HSE06 has the charge +2 when bare, and +2 with the passivant. Bare: In HSE06's charge +2, +1 and 0 the atoms that have moved or rebonded reach nearly or right across the cell, so that form may need its own periodic images. Bare: In HSE06 these atoms have left their sites in the clean stack, by up to 1.8 Å: in charge +2, +1 and 0, Al178. The energies and levels of such a charge include that rearrangement. Bare: In charge +2 the atoms ended in different forms in HSE06 and r²SCAN, so part of their difference is one of structure. Bare: In HSE06's charge +2, +1 and 0 the stack has rebonded well beyond the defect, and an atom over 5 Å away has moved by over 1 Å. Its energy and levels include that rearrangement. With the passivant: In HSE06 these atoms have left their sites in the clean stack, by up to 1.6 Å: in charge +2, Al178. The energies and levels of such a charge include that rearrangement. With the passivant: In HSE06's charge +2 the stack has rebonded well beyond the defect, and an atom over 5 Å away has moved by over 1 Å. Its energy and levels include that rearrangement. ", "HSE06": 7.03, "HISS": 7.13, "r²SCAN": 7.35}, {"member": "N", "note": "At mid-gap HSE06 has the charge +2 when bare, and +2 with the passivant. Bare: In HSE06's charge +2, +1 and 0 the atoms that have moved or rebonded reach nearly or right across the cell, so that form may need its own periodic images. In HSE06's charge +5 the passivant has left the vacancy's neighbours, and bonds only to O216. That charge's energies and levels are those of the open vacancy with the passivant beside it. In HSE06's charge +4 the passivant has left the vacancy's neighbours, and bonds only to O216. That charge's energies and levels are those of the open vacancy with the passivant beside it. Bare: In HSE06 charge +2 lies 0.25 eV lower, by its relaxation alone, once the defect has moved to a site nearby, which isn't counted here. Bare: In HSE06 these atoms have left their sites in the clean stack, by up to 1.8 Å: in charge +2, +1 and 0, Al178. The energies and levels of such a charge include that rearrangement. Bare: In charge +2 the atoms ended in different forms in HSE06 and r²SCAN, so part of their difference is one of structure. Bare: In HSE06's charge +2, +1 and 0 the stack has rebonded well beyond the defect, and an atom over 5 Å away has moved by over 1 Å. Its energy and levels include that rearrangement. With the passivant: In HSE06 these atoms have left their sites in the clean stack, by up to 2.9 Å: in charge +5, Ga11, Al178 and O216; in charge +4, Ga11 and Al178; in charge +3, +2 and +1, O137 and Al178. The energies and levels of such a charge include that rearrangement. With the passivant: In HSE06's charge +5, +4, +3, +2 and +1 the stack has rebonded well beyond the defect, and an atom over 5 Å away has moved by over 1 Å. Its energy and levels include that rearrangement. With the passivant: In HSE06 the far atoms' potential fits the model of charge +5 poorly, so its correction is less sure. ", "r²SCAN": 1.53}, {"member": "NH", "note": "At mid-gap HSE06 has the charge +2 when bare, and 0 with the passivant. Bare: In HSE06's charge +2, +1 and 0 the atoms that have moved or rebonded reach nearly or right across the cell, so that form may need its own periodic images. In HSE06's charge +6 the group has come apart, as H272 has left it. In HSE06's charge +5 the group has come apart, as H272 has left it. In HSE06's charge +4 the group has come apart, as H272 has left it. In HSE06's charge +2 the group has come apart, as H272 has left it. In HSE06's charge +5 and +4 the passivated vacancy has moved or spread, by the test that the bare one has. Such a charge's energies and levels include that rearrangement. Bare: In HSE06 charge +2 lies 0.25 eV lower, by its relaxation alone, once the defect has moved to a site nearby, which isn't counted here. Bare: In HSE06 these atoms have left their sites in the clean stack, by up to 1.8 Å: in charge +2, +1 and 0, Al178. The energies and levels of such a charge include that rearrangement. Bare: In charge +2 the atoms ended in different forms in HSE06 and r²SCAN, so part of their difference is one of structure. Bare: In HSE06's charge +2, +1 and 0 the stack has rebonded well beyond the defect, and an atom over 5 Å away has moved by over 1 Å. Its energy and levels include that rearrangement. With the passivant: In HSE06 these atoms have left their sites in the clean stack, by up to 2.9 Å: in charge +6 and +5, Zn59, O137 and O240; in charge +4, N271, Zn59 and O240. The energies and levels of such a charge include that rearrangement. With the passivant: In charge +6 the atoms ended in different forms in HSE06 and r²SCAN, so part of their difference is one of structure. With the passivant: In HSE06's charge +6, +5 and +4 the stack has rebonded well beyond the defect, and an atom over 5 Å away has moved by over 1 Å. Its energy and levels include that rearrangement. With the passivant: In HSE06 the far atoms' potential fits the model of charge +6 and +5 poorly, so its correction is less sure.", "r²SCAN": 2.6}, {"member": "S", "note": "At mid-gap HSE06 has the charge +2 when bare, and +6 with the passivant. Bare: In HSE06's charge +2, +1 and 0 the atoms that have moved or rebonded reach nearly or right across the cell, so that form may need its own periodic images. In HSE06's charge +6 the passivant has left the vacancy's neighbours, and bonds only to O199, O122 and O205. That charge's energies and levels are those of the open vacancy with the passivant beside it. Bare: In HSE06 charge +2 lies 0.25 eV lower, by its relaxation alone, once the defect has moved to a site nearby, which isn't counted here. Bare: In HSE06 these atoms have left their sites in the clean stack, by up to 1.8 Å: in charge +2, +1 and 0, Al178. The energies and levels of such a charge include that rearrangement. Bare: In charge +2 the atoms ended in different forms in HSE06 and r²SCAN, so part of their difference is one of structure. Bare: In HSE06's charge +2, +1 and 0 the stack has rebonded well beyond the defect, and an atom over 5 Å away has moved by over 1 Å. Its energy and levels include that rearrangement. With the passivant: In HSE06 these atoms have left their sites in the clean stack, by up to 1.7 Å: in charge +6 and +2, Al164 and Al178; in charge +1, Al164. The energies and levels of such a charge include that rearrangement. With the passivant: In HSE06's charge +6 the stack has rebonded well beyond the defect, and an atom over 5 Å away has moved by over 1 Å. Its energy and levels include that rearrangement. With the passivant: In HSE06 the far atoms' potential fits the model of charge +6 poorly, so its correction is less sure.", "HSE06": 2.35, "HISS": 2.96, "r²SCAN": 0.96}]}, {"quantity": "the energy that passivation takes up, in eV, with atoms exchanged with their elements and the Fermi level at mid-gap in amorphous InGaZnO₄", "methods_and_checks": ["Plane-wave PAW DFT, with waves that fade out about a cutoff of 510 eV and end at 561, the one k-point (¼, ¼, ¼) and 0.01 eV of Gaussian smearing. The meta-GGA r²SCAN and the screened hybrid HSE06 each relaxed all the atoms, at a fixed lattice. The learned potential PET-MAD proposed the forms. Each defect is in its lowest held charge, and a group such as OH is whole unless a note says otherwise. A layer's band edges are calculated apart, in the same functional on a k-mesh, and lined up by the potential at its inner atoms. They are the bulk material's, and lack a thin layer's confinement, though a monolayer's are those of the lone sheet. A crystal's have r²SCAN's shift from spin–orbit coupling, which nothing else has, and a glass's lie in the tails of its bands. Against 10 measured activation energies of H₂'s reaction with dangling bonds and of the H's loss, with zero-point terms, HSE06 was 0.35 eV off on average (16% of their size). That missed our marks, but beat predicting no change between like cases. The others' mean misses were: HISS 0.36 eV (17%), r²SCAN 0.39 eV (18%). At the Si and Ge of a channel, its barriers counted from H₂ in the gas were on average 0.33 eV too low (21%), and its energies to free an H atom 0.48 eV too high (18%). Some of the measured barriers count from H₂ dissolved in the oxide, which could move that first error by 0.1 eV (6%) either way. Those are all in Si, SiGe, SiC or SiO₂, and no other material's, passivant's or step's energy was checked. r²SCAN's anharmonic X–H stretches were on average 2.6% from 12 measured ones, some of them on free surfaces. That failed our check, as it did no better between like cases than predicting no change. Against 10 measured levels of dangling bonds at Si and SiC under SiO₂, HSE06 was 0.58 eV off on average (28% of the gap). That failed our check, as it did no better between like cases than predicting no change. On Si its +1/0 levels were on average 0.31 eV too low (28%), and its 0/−1 levels 0.13 eV too high (12%). Against 46 measured levels of main-group defects in bulk crystals, placed in the middle of such stacks' channels, HSE06 gave a value for 43, and was 0.13 eV off on average (7% of the gap). That missed our marks, but beat predicting no change between like cases. Against 24 measured levels of transition metals placed likewise, HSE06 was 0.18 eV off on average (13% of the gap). That passed our check. Against 9 measured levels in insulators, which are less surely assigned, HSE06 gave a value for 7, and was 0.54 eV off on average (8% of the insulator's calculated gap), mostly too low. That missed our marks, but beat predicting no change between like cases. Against 36 measured valence offsets at insulators, HSE06 was 0.73 eV off on average (36% of their size), mostly too low. That missed our marks, but beat predicting no change between like cases. HSE06's isotropic hyperfine couplings were a median of 22% from 9 measured ones. That missed our marks, but beat predicting no change between like cases. For amorphous Al₂O₃ on amorphous InGaZnO₄, the HSE06 barrier for holes from amorphous InGaZnO₄ into amorphous Al₂O₃, as a mean over its interfaces, is 1.21 eV (127%) under one laboratory's measurement, and has the opposite sign, so which side's band edge is the higher is probably wrong here."], "members": [{"member": "2 F", "note": "At mid-gap HSE06 has the charge +2 when bare, and 0 with the passivant. Bare: In HSE06's charge +2, +1 and 0 the atoms that have moved or rebonded reach nearly or right across the cell, so that form may need its own periodic images. Bare: In HSE06 these atoms have left their sites in the clean stack, by up to 1.8 Å: in charge +2, +1 and 0, Al178. The energies and levels of such a charge include that rearrangement. Bare: In charge +2 the atoms ended in different forms in HSE06 and r²SCAN, so part of their difference is one of structure. Bare: In HSE06's charge +2, +1 and 0 the stack has rebonded well beyond the defect, and an atom over 5 Å away has moved by over 1 Å. Its energy and levels include that rearrangement. ", "HSE06": -4.0, "HISS": -4.5, "r²SCAN": -4.89}, {"member": "2 H", "note": "At mid-gap HSE06 has the charge +2 when bare, and +4 with the passivant. Bare: In HSE06's charge +2, +1 and 0 the atoms that have moved or rebonded reach nearly or right across the cell, so that form may need its own periodic images. In HSE06's charge +4 the passivant has left the vacancy's neighbours, and bonds only to O70 and O246. That charge's energies and levels are those of the open vacancy with the passivant beside it. In HSE06's charge +3 the passivant has left the vacancy's neighbours, and bonds only to O70 and O246. That charge's energies and levels are those of the open vacancy with the passivant beside it. In HSE06's charge +2 the passivant has left the vacancy's neighbours, and bonds only to O70 and O193. That charge's energies and levels are those of the open vacancy with the passivant beside it. Bare: In HSE06 charge +2 lies 0.25 eV lower, by its relaxation alone, once the defect has moved to a site nearby, which isn't counted here. Bare: In HSE06 these atoms have left their sites in the clean stack, by up to 1.8 Å: in charge +2, +1 and 0, Al178. The energies and levels of such a charge include that rearrangement. Bare: In charge +2 the atoms ended in different forms in HSE06 and r²SCAN, so part of their difference is one of structure. Bare: In HSE06's charge +2, +1 and 0 the stack has rebonded well beyond the defect, and an atom over 5 Å away has moved by over 1 Å. Its energy and levels include that rearrangement. With the passivant: In HSE06 these atoms have left their sites in the clean stack, by up to 1.9 Å: in charge +4, Ga14 and Al178; in charge +3 and +2, Al178 and O246. The energies and levels of such a charge include that rearrangement. With the passivant: In charge +2 the atoms ended in different forms in HSE06 and r²SCAN, so part of their difference is one of structure. With the passivant: In HSE06's charge +4, +3 and +2 the stack has rebonded well beyond the defect, and an atom over 5 Å away has moved by over 1 Å. Its energy and levels include that rearrangement. ", "HSE06": -2.48, "HISS": -2.54}, {"member": "2 N in place of 2 O beside it", "note": "At mid-gap HSE06 has the charge +2 when bare, and +3 with the passivant. Bare: In HSE06's charge +2, +1 and 0 the atoms that have moved or rebonded reach nearly or right across the cell, so that form may need its own periodic images. Bare: In HSE06 charge +2 lies 0.25 eV lower, by its relaxation alone, once the defect has moved to a site nearby, which isn't counted here. Bare: In HSE06 these atoms have left their sites in the clean stack, by up to 1.8 Å: in charge +2, +1 and 0, Al178. The energies and levels of such a charge include that rearrangement. Bare: In charge +2 the atoms ended in different forms in HSE06 and r²SCAN, so part of their difference is one of structure. Bare: In HSE06's charge +2, +1 and 0 the stack has rebonded well beyond the defect, and an atom over 5 Å away has moved by over 1 Å. Its energy and levels include that rearrangement. With the passivant: In HSE06's charge +3 a neighbouring N has moved into the vacant site and left its own, which makes another defect. So a level between such a charge and another joins two different defects. With the passivant: In HSE06 these atoms have left their sites in the clean stack, by up to 2.5 Å: in charge +5 and +4, N272, Ga11, Zn59 and Al178; in charge +3, N272 and Ga11; in charge +2, N272 and Al178; in charge +1, N272, Zn47 and Al178; in charge 0, Ga14 and Al178. The energies and levels of such a charge include that rearrangement. With the passivant: In charge +4 and +2 the atoms ended in different forms in HSE06 and r²SCAN, so part of their difference is one of structure. With the passivant: In HSE06's charge +5, +4 and 0 the stack has rebonded well beyond the defect, and an atom over 5 Å away has moved by over 1 Å. Its energy and levels include that rearrangement. With the passivant: In HSE06 the far atoms' potential fits the model of charge +5 and +4 poorly, so its correction is less sure.", "HSE06": 9.74, "HISS": 9.76, "r²SCAN": 9.87}, {"member": "Cl", "note": "At mid-gap HSE06 has the charge +2 when bare, and +1 with the passivant. Bare: In HSE06's charge +2, +1 and 0 the atoms that have moved or rebonded reach nearly or right across the cell, so that form may need its own periodic images. Bare: In HSE06 these atoms have left their sites in the clean stack, by up to 1.8 Å: in charge +2, +1 and 0, Al178. The energies and levels of such a charge include that rearrangement. Bare: In charge +2 the atoms ended in different forms in HSE06 and r²SCAN, so part of their difference is one of structure. Bare: In HSE06's charge +2, +1 and 0 the stack has rebonded well beyond the defect, and an atom over 5 Å away has moved by over 1 Å. Its energy and levels include that rearrangement. With the passivant: In HSE06 these atoms have left their sites in the clean stack, by up to 1.7 Å: in charge +1, Al178. The energies and levels of such a charge include that rearrangement. With the passivant: In HSE06's charge +1 the stack has rebonded well beyond the defect, and an atom over 5 Å away has moved by over 1 Å. Its energy and levels include that rearrangement. "}, {"member": "F", "note": "At mid-gap HSE06 has the charge +2 when bare, and +1 with the passivant. Bare: In HSE06's charge +2, +1 and 0 the atoms that have moved or rebonded reach nearly or right across the cell, so that form may need its own periodic images. Bare: In HSE06 these atoms have left their sites in the clean stack, by up to 1.8 Å: in charge +2, +1 and 0, Al178. The energies and levels of such a charge include that rearrangement. Bare: In charge +2 the atoms ended in different forms in HSE06 and r²SCAN, so part of their difference is one of structure. Bare: In HSE06's charge +2, +1 and 0 the stack has rebonded well beyond the defect, and an atom over 5 Å away has moved by over 1 Å. Its energy and levels include that rearrangement. With the passivant: In HSE06 these atoms have left their sites in the clean stack, by up to 1.6 Å: in charge +1, Al178. The energies and levels of such a charge include that rearrangement. With the passivant: In HSE06's charge +1 the stack has rebonded well beyond the defect, and an atom over 5 Å away has moved by over 1 Å. Its energy and levels include that rearrangement. ", "HSE06": -2.49, "HISS": -2.65, "r²SCAN": -2.94}, {"member": "H", "note": "At mid-gap HSE06 has the charge +2 when bare, and +3 with the passivant. In HSE06's charge +3 the passivant has left the vacancy's neighbours, and bonds only to O70. The vacancy has itself moved or spread, so that charge's energies and levels include a rearrangement. In HSE06's charge +2 the passivant has left the vacancy's neighbours, and bonds only to O193. That charge's energies and levels are those of the open vacancy with the passivant beside it. In HSE06's charge +1 the passivant has left the vacancy's neighbours, and bonds only to O193. That charge's energies and levels are those of the open vacancy with the passivant beside it. This site's other passivants may count from the higher form, so their energies needn't compare with these. Bare: In HSE06's charge +2 the form given has rebonded, so that the defect left the site at which it was made, or spread into the glass. A level to a charge that stayed includes that rearrangement, which needn't be undone when the carrier returns. Bare: In HSE06 these atoms have left their sites in the clean stack, by up to 1.7 Å: in charge +1 and 0, Al178. The energies and levels of such a charge include that rearrangement. Bare: In HSE06's charge +1 and 0 the stack has rebonded well beyond the defect, and an atom over 5 Å away has moved by over 1 Å. Its energy and levels include that rearrangement. With the passivant: In HSE06 these atoms have left their sites in the clean stack, by up to 1.9 Å: in charge +3, Zn59, O113, Al178 and O216; in charge +2 and +1, O113, Al178 and O246. The energies and levels of such a charge include that rearrangement. With the passivant: In HSE06's charge +3, +2 and +1 the stack has rebonded well beyond the defect, and an atom over 5 Å away has moved by over 1 Å. Its energy and levels include that rearrangement.", "HSE06": -1.56, "HISS": -1.72}, {"member": "H and F", "note": "At mid-gap HSE06 has the charge +2 when bare, and +2 with the passivant. Bare: In HSE06's charge +2, +1 and 0 the atoms that have moved or rebonded reach nearly or right across the cell, so that form may need its own periodic images. Bare: In HSE06 these atoms have left their sites in the clean stack, by up to 1.8 Å: in charge +2, +1 and 0, Al178. The energies and levels of such a charge include that rearrangement. Bare: In charge +2 the atoms ended in different forms in HSE06 and r²SCAN, so part of their difference is one of structure. Bare: In HSE06's charge +2, +1 and 0 the stack has rebonded well beyond the defect, and an atom over 5 Å away has moved by over 1 Å. Its energy and levels include that rearrangement. With the passivant: In HSE06 these atoms have left their sites in the clean stack, by up to 1.6 Å: in charge +2, Al178. The energies and levels of such a charge include that rearrangement. With the passivant: In HSE06's charge +2 the stack has rebonded well beyond the defect, and an atom over 5 Å away has moved by over 1 Å. Its energy and levels include that rearrangement. ", "HSE06": -3.99, "HISS": -4.22, "r²SCAN": -4.16}, {"member": "N", "note": "At mid-gap HSE06 has the charge +2 when bare, and +2 with the passivant. Bare: In HSE06's charge +2, +1 and 0 the atoms that have moved or rebonded reach nearly or right across the cell, so that form may need its own periodic images. In HSE06's charge +5 the passivant has left the vacancy's neighbours, and bonds only to O216. That charge's energies and levels are those of the open vacancy with the passivant beside it. In HSE06's charge +4 the passivant has left the vacancy's neighbours, and bonds only to O216. That charge's energies and levels are those of the open vacancy with the passivant beside it. Bare: In HSE06 charge +2 lies 0.25 eV lower, by its relaxation alone, once the defect has moved to a site nearby, which isn't counted here. Bare: In HSE06 these atoms have left their sites in the clean stack, by up to 1.8 Å: in charge +2, +1 and 0, Al178. The energies and levels of such a charge include that rearrangement. Bare: In charge +2 the atoms ended in different forms in HSE06 and r²SCAN, so part of their difference is one of structure. Bare: In HSE06's charge +2, +1 and 0 the stack has rebonded well beyond the defect, and an atom over 5 Å away has moved by over 1 Å. Its energy and levels include that rearrangement. With the passivant: In HSE06 these atoms have left their sites in the clean stack, by up to 2.9 Å: in charge +5, Ga11, Al178 and O216; in charge +4, Ga11 and Al178; in charge +3, +2 and +1, O137 and Al178. The energies and levels of such a charge include that rearrangement. With the passivant: In HSE06's charge +5, +4, +3, +2 and +1 the stack has rebonded well beyond the defect, and an atom over 5 Å away has moved by over 1 Å. Its energy and levels include that rearrangement. With the passivant: In HSE06 the far atoms' potential fits the model of charge +5 poorly, so its correction is less sure. ", "HSE06": 3.25, "HISS": 3.02, "r²SCAN": 3.26}, {"member": "NH", "note": "At mid-gap HSE06 has the charge +2 when bare, and 0 with the passivant. Bare: In HSE06's charge +2, +1 and 0 the atoms that have moved or rebonded reach nearly or right across the cell, so that form may need its own periodic images. In HSE06's charge +6 the group has come apart, as H272 has left it. In HSE06's charge +5 the group has come apart, as H272 has left it. In HSE06's charge +4 the group has come apart, as H272 has left it. In HSE06's charge +2 the group has come apart, as H272 has left it. In HSE06's charge +5 and +4 the passivated vacancy has moved or spread, by the test that the bare one has. Such a charge's energies and levels include that rearrangement. Bare: In HSE06 charge +2 lies 0.25 eV lower, by its relaxation alone, once the defect has moved to a site nearby, which isn't counted here. Bare: In HSE06 these atoms have left their sites in the clean stack, by up to 1.8 Å: in charge +2, +1 and 0, Al178. The energies and levels of such a charge include that rearrangement. Bare: In charge +2 the atoms ended in different forms in HSE06 and r²SCAN, so part of their difference is one of structure. Bare: In HSE06's charge +2, +1 and 0 the stack has rebonded well beyond the defect, and an atom over 5 Å away has moved by over 1 Å. Its energy and levels include that rearrangement. With the passivant: In HSE06 these atoms have left their sites in the clean stack, by up to 2.9 Å: in charge +6 and +5, Zn59, O137 and O240; in charge +4, N271, Zn59 and O240. The energies and levels of such a charge include that rearrangement. With the passivant: In charge +6 the atoms ended in different forms in HSE06 and r²SCAN, so part of their difference is one of structure. With the passivant: In HSE06's charge +6, +5 and +4 the stack has rebonded well beyond the defect, and an atom over 5 Å away has moved by over 1 Å. Its energy and levels include that rearrangement. With the passivant: In HSE06 the far atoms' potential fits the model of charge +6 and +5 poorly, so its correction is less sure.", "r²SCAN": 0.86}, {"member": "S", "note": "At mid-gap HSE06 has the charge +2 when bare, and +6 with the passivant. Bare: In HSE06's charge +2, +1 and 0 the atoms that have moved or rebonded reach nearly or right across the cell, so that form may need its own periodic images. In HSE06's charge +6 the passivant has left the vacancy's neighbours, and bonds only to O199, O122 and O205. That charge's energies and levels are those of the open vacancy with the passivant beside it. Bare: In HSE06 charge +2 lies 0.25 eV lower, by its relaxation alone, once the defect has moved to a site nearby, which isn't counted here. Bare: In HSE06 these atoms have left their sites in the clean stack, by up to 1.8 Å: in charge +2, +1 and 0, Al178. The energies and levels of such a charge include that rearrangement. Bare: In charge +2 the atoms ended in different forms in HSE06 and r²SCAN, so part of their difference is one of structure. Bare: In HSE06's charge +2, +1 and 0 the stack has rebonded well beyond the defect, and an atom over 5 Å away has moved by over 1 Å. Its energy and levels include that rearrangement. With the passivant: In HSE06 these atoms have left their sites in the clean stack, by up to 1.7 Å: in charge +6 and +2, Al164 and Al178; in charge +1, Al164. The energies and levels of such a charge include that rearrangement. With the passivant: In HSE06's charge +6 the stack has rebonded well beyond the defect, and an atom over 5 Å away has moved by over 1 Å. Its energy and levels include that rearrangement. With the passivant: In HSE06 the far atoms' potential fits the model of charge +6 poorly, so its correction is less sure.", "HSE06": 0.49, "HISS": -0.27, "r²SCAN": 1.99}]}, {"quantity": "the level +4/+3 with the passivant, in eV over the valence edge of amorphous InGaZnO₄", "methods_and_checks": ["Plane-wave PAW DFT, with waves that fade out about a cutoff of 510 eV and end at 561, the one k-point (¼, ¼, ¼) and 0.01 eV of Gaussian smearing. The meta-GGA r²SCAN and the screened hybrid HSE06 each relaxed all the atoms, at a fixed lattice. The learned potential PET-MAD proposed the forms. Each defect is in its lowest held charge, and a group such as OH is whole unless a note says otherwise. A layer's band edges are calculated apart, in the same functional on a k-mesh, and lined up by the potential at its inner atoms. They are the bulk material's, and lack a thin layer's confinement, though a monolayer's are those of the lone sheet. A crystal's have r²SCAN's shift from spin–orbit coupling, which nothing else has, and a glass's lie in the tails of its bands. Against 10 measured activation energies of H₂'s reaction with dangling bonds and of the H's loss, with zero-point terms, HSE06 was 0.35 eV off on average (16% of their size). That missed our marks, but beat predicting no change between like cases. The others' mean misses were: HISS 0.36 eV (17%), r²SCAN 0.39 eV (18%). At the Si and Ge of a channel, its barriers counted from H₂ in the gas were on average 0.33 eV too low (21%), and its energies to free an H atom 0.48 eV too high (18%). Some of the measured barriers count from H₂ dissolved in the oxide, which could move that first error by 0.1 eV (6%) either way. Those are all in Si, SiGe, SiC or SiO₂, and no other material's, passivant's or step's energy was checked. r²SCAN's anharmonic X–H stretches were on average 2.6% from 12 measured ones, some of them on free surfaces. That failed our check, as it did no better between like cases than predicting no change. Against 10 measured levels of dangling bonds at Si and SiC under SiO₂, HSE06 was 0.58 eV off on average (28% of the gap). That failed our check, as it did no better between like cases than predicting no change. On Si its +1/0 levels were on average 0.31 eV too low (28%), and its 0/−1 levels 0.13 eV too high (12%). Against 46 measured levels of main-group defects in bulk crystals, placed in the middle of such stacks' channels, HSE06 gave a value for 43, and was 0.13 eV off on average (7% of the gap). That missed our marks, but beat predicting no change between like cases. Against 24 measured levels of transition metals placed likewise, HSE06 was 0.18 eV off on average (13% of the gap). That passed our check. Against 9 measured levels in insulators, which are less surely assigned, HSE06 gave a value for 7, and was 0.54 eV off on average (8% of the insulator's calculated gap), mostly too low. That missed our marks, but beat predicting no change between like cases. Against 36 measured valence offsets at insulators, HSE06 was 0.73 eV off on average (36% of their size), mostly too low. That missed our marks, but beat predicting no change between like cases. HSE06's isotropic hyperfine couplings were a median of 22% from 9 measured ones. That missed our marks, but beat predicting no change between like cases. For amorphous Al₂O₃ on amorphous InGaZnO₄, the HSE06 barrier for holes from amorphous InGaZnO₄ into amorphous Al₂O₃, as a mean over its interfaces, is 1.21 eV (127%) under one laboratory's measurement, and has the opposite sign, so which side's band edge is the higher is probably wrong here."], "members": [{"member": "2 H", "note": "In HSE06 these two charges are never the lowest together. In HSE06's charge +4 the passivant has left the vacancy's neighbours, and bonds only to O70 and O246. That charge's energies and levels are those of the open vacancy with the passivant beside it. In HSE06's charge +3 the passivant has left the vacancy's neighbours, and bonds only to O70 and O246. That charge's energies and levels are those of the open vacancy with the passivant beside it. In HSE06's charge +2 the passivant has left the vacancy's neighbours, and bonds only to O70 and O193. That charge's energies and levels are those of the open vacancy with the passivant beside it. Bare: In HSE06 charge +2 lies 0.25 eV lower, by its relaxation alone, once the defect has moved to a site nearby, which isn't counted here. Bare: In HSE06 these atoms have left their sites in the clean stack, by up to 1.8 Å: in charge +2, +1 and 0, Al178. The energies and levels of such a charge include that rearrangement. Bare: In charge +2 the atoms ended in different forms in HSE06 and r²SCAN, so part of their difference is one of structure. Bare: In HSE06's charge +2, +1 and 0 the stack has rebonded well beyond the defect, and an atom over 5 Å away has moved by over 1 Å. Its energy and levels include that rearrangement. With the passivant: In HSE06 these atoms have left their sites in the clean stack, by up to 1.9 Å: in charge +4, Ga14 and Al178; in charge +3 and +2, Al178 and O246. The energies and levels of such a charge include that rearrangement. With the passivant: In charge +2 the atoms ended in different forms in HSE06 and r²SCAN, so part of their difference is one of structure. With the passivant: In HSE06's charge +4, +3 and +2 the stack has rebonded well beyond the defect, and an atom over 5 Å away has moved by over 1 Å. Its energy and levels include that rearrangement. ", "HSE06": 3.29, "HISS": 3.74, "TASK": 2.6, "r²SCAN": 2.32}, {"member": "2 N in place of 2 O beside it", "note": "Bare: In HSE06 charge +2 lies 0.25 eV lower, by its relaxation alone, once the defect has moved to a site nearby, which isn't counted here. Bare: In HSE06 these atoms have left their sites in the clean stack, by up to 1.8 Å: in charge +2, +1 and 0, Al178. The energies and levels of such a charge include that rearrangement. Bare: In charge +2 the atoms ended in different forms in HSE06 and r²SCAN, so part of their difference is one of structure. Bare: In HSE06's charge +2, +1 and 0 the stack has rebonded well beyond the defect, and an atom over 5 Å away has moved by over 1 Å. Its energy and levels include that rearrangement. With the passivant: In HSE06's charge +3 a neighbouring N has moved into the vacant site and left its own, which makes another defect. So a level between such a charge and another joins two different defects. With the passivant: In HSE06 these atoms have left their sites in the clean stack, by up to 2.5 Å: in charge +5 and +4, N272, Ga11, Zn59 and Al178; in charge +3, N272 and Ga11; in charge +2, N272 and Al178; in charge +1, N272, Zn47 and Al178; in charge 0, Ga14 and Al178. The energies and levels of such a charge include that rearrangement. With the passivant: In charge +4 and +2 the atoms ended in different forms in HSE06 and r²SCAN, so part of their difference is one of structure. With the passivant: In HSE06's charge +5, +4 and 0 the stack has rebonded well beyond the defect, and an atom over 5 Å away has moved by over 1 Å. Its energy and levels include that rearrangement. With the passivant: In HSE06 the far atoms' potential fits the model of charge +5 and +4 poorly, so its correction is less sure.", "HSE06": 1.23, "HISS": 1.86, "TASK": 0.79, "r²SCAN": -0.19}, {"member": "N", "note": "In HSE06 these two charges are never the lowest together. In HSE06's charge +5 the passivant has left the vacancy's neighbours, and bonds only to O216. That charge's energies and levels are those of the open vacancy with the passivant beside it. In HSE06's charge +4 the passivant has left the vacancy's neighbours, and bonds only to O216. That charge's energies and levels are those of the open vacancy with the passivant beside it. Bare: In HSE06 charge +2 lies 0.25 eV lower, by its relaxation alone, once the defect has moved to a site nearby, which isn't counted here. Bare: In HSE06 these atoms have left their sites in the clean stack, by up to 1.8 Å: in charge +2, +1 and 0, Al178. The energies and levels of such a charge include that rearrangement. Bare: In charge +2 the atoms ended in different forms in HSE06 and r²SCAN, so part of their difference is one of structure. Bare: In HSE06's charge +2, +1 and 0 the stack has rebonded well beyond the defect, and an atom over 5 Å away has moved by over 1 Å. Its energy and levels include that rearrangement. With the passivant: In HSE06 these atoms have left their sites in the clean stack, by up to 2.9 Å: in charge +5, Ga11, Al178 and O216; in charge +4, Ga11 and Al178; in charge +3, +2 and +1, O137 and Al178. The energies and levels of such a charge include that rearrangement. With the passivant: In HSE06's charge +5, +4, +3, +2 and +1 the stack has rebonded well beyond the defect, and an atom over 5 Å away has moved by over 1 Å. Its energy and levels include that rearrangement. With the passivant: In HSE06 the far atoms' potential fits the model of charge +5 poorly, so its correction is less sure. ", "HSE06": 1.33, "HISS": 1.83, "TASK": -0.03, "r²SCAN": 0.06}], "agreement": {"margin": 0.05, "HISS against HSE06": {"on_each_member's_sign": {"agree": 3, "disagree": 0}, "on_each_pair's_order": {"agree": 2, "disagree": 0, "too_close_to_tell": 1}, "mean_difference": 0.527, "mean_absolute_difference_as_percent_of_the_mean_size": 27.0, "mean_absolute_difference_in_changes_between_members_as_percent_of_their_mean_size": 8.7}, "TASK against HSE06": {"on_each_member's_sign": {"agree": 2, "disagree": 0, "too_close_to_tell": 1}, "on_each_pair's_order": {"agree": 2, "disagree": 1}, "mean_difference": -0.83, "mean_absolute_difference_as_percent_of_the_mean_size": 42.6, "mean_absolute_difference_in_changes_between_members_as_percent_of_their_mean_size": 44.7}, "r²SCAN against HSE06": {"on_each_member's_sign": {"agree": 2, "disagree": 1}, "on_each_pair's_order": {"agree": 3, "disagree": 0}, "mean_difference": -1.22, "mean_absolute_difference_as_percent_of_the_mean_size": 62.6, "mean_absolute_difference_in_changes_between_members_as_percent_of_their_mean_size": 21.8}}}, {"quantity": "the level +4/+2 with the passivant, in eV over the valence edge of amorphous InGaZnO₄", "methods_and_checks": ["Plane-wave PAW DFT, with waves that fade out about a cutoff of 510 eV and end at 561, the one k-point (¼, ¼, ¼) and 0.01 eV of Gaussian smearing. The meta-GGA r²SCAN and the screened hybrid HSE06 each relaxed all the atoms, at a fixed lattice. The learned potential PET-MAD proposed the forms. Each defect is in its lowest held charge, and a group such as OH is whole unless a note says otherwise. A layer's band edges are calculated apart, in the same functional on a k-mesh, and lined up by the potential at its inner atoms. They are the bulk material's, and lack a thin layer's confinement, though a monolayer's are those of the lone sheet. A crystal's have r²SCAN's shift from spin–orbit coupling, which nothing else has, and a glass's lie in the tails of its bands. Against 10 measured activation energies of H₂'s reaction with dangling bonds and of the H's loss, with zero-point terms, HSE06 was 0.35 eV off on average (16% of their size). That missed our marks, but beat predicting no change between like cases. The others' mean misses were: HISS 0.36 eV (17%), r²SCAN 0.39 eV (18%). At the Si and Ge of a channel, its barriers counted from H₂ in the gas were on average 0.33 eV too low (21%), and its energies to free an H atom 0.48 eV too high (18%). Some of the measured barriers count from H₂ dissolved in the oxide, which could move that first error by 0.1 eV (6%) either way. Those are all in Si, SiGe, SiC or SiO₂, and no other material's, passivant's or step's energy was checked. r²SCAN's anharmonic X–H stretches were on average 2.6% from 12 measured ones, some of them on free surfaces. That failed our check, as it did no better between like cases than predicting no change. Against 10 measured levels of dangling bonds at Si and SiC under SiO₂, HSE06 was 0.58 eV off on average (28% of the gap). That failed our check, as it did no better between like cases than predicting no change. On Si its +1/0 levels were on average 0.31 eV too low (28%), and its 0/−1 levels 0.13 eV too high (12%). Against 46 measured levels of main-group defects in bulk crystals, placed in the middle of such stacks' channels, HSE06 gave a value for 43, and was 0.13 eV off on average (7% of the gap). That missed our marks, but beat predicting no change between like cases. Against 24 measured levels of transition metals placed likewise, HSE06 was 0.18 eV off on average (13% of the gap). That passed our check. Against 9 measured levels in insulators, which are less surely assigned, HSE06 gave a value for 7, and was 0.54 eV off on average (8% of the insulator's calculated gap), mostly too low. That missed our marks, but beat predicting no change between like cases. Against 36 measured valence offsets at insulators, HSE06 was 0.73 eV off on average (36% of their size), mostly too low. That missed our marks, but beat predicting no change between like cases. HSE06's isotropic hyperfine couplings were a median of 22% from 9 measured ones. That missed our marks, but beat predicting no change between like cases. For amorphous Al₂O₃ on amorphous InGaZnO₄, the HSE06 barrier for holes from amorphous InGaZnO₄ into amorphous Al₂O₃, as a mean over its interfaces, is 1.21 eV (127%) under one laboratory's measurement, and has the opposite sign, so which side's band edge is the higher is probably wrong here."], "members": [{"member": "2 H", "note": "In HSE06's charge +4 the passivant has left the vacancy's neighbours, and bonds only to O70 and O246. That charge's energies and levels are those of the open vacancy with the passivant beside it. In HSE06's charge +3 the passivant has left the vacancy's neighbours, and bonds only to O70 and O246. That charge's energies and levels are those of the open vacancy with the passivant beside it. In HSE06's charge +2 the passivant has left the vacancy's neighbours, and bonds only to O70 and O193. That charge's energies and levels are those of the open vacancy with the passivant beside it. Bare: In HSE06 charge +2 lies 0.25 eV lower, by its relaxation alone, once the defect has moved to a site nearby, which isn't counted here. Bare: In HSE06 these atoms have left their sites in the clean stack, by up to 1.8 Å: in charge +2, +1 and 0, Al178. The energies and levels of such a charge include that rearrangement. Bare: In charge +2 the atoms ended in different forms in HSE06 and r²SCAN, so part of their difference is one of structure. Bare: In HSE06's charge +2, +1 and 0 the stack has rebonded well beyond the defect, and an atom over 5 Å away has moved by over 1 Å. Its energy and levels include that rearrangement. With the passivant: In HSE06 these atoms have left their sites in the clean stack, by up to 1.9 Å: in charge +4, Ga14 and Al178; in charge +3 and +2, Al178 and O246. The energies and levels of such a charge include that rearrangement. With the passivant: In charge +2 the atoms ended in different forms in HSE06 and r²SCAN, so part of their difference is one of structure. With the passivant: In HSE06's charge +4, +3 and +2 the stack has rebonded well beyond the defect, and an atom over 5 Å away has moved by over 1 Å. Its energy and levels include that rearrangement. ", "HSE06": 2.53, "HISS": 3.05, "TASK": 1.82, "r²SCAN": 1.65}, {"member": "N", "note": "In HSE06's charge +5 the passivant has left the vacancy's neighbours, and bonds only to O216. That charge's energies and levels are those of the open vacancy with the passivant beside it. In HSE06's charge +4 the passivant has left the vacancy's neighbours, and bonds only to O216. That charge's energies and levels are those of the open vacancy with the passivant beside it. Bare: In HSE06 charge +2 lies 0.25 eV lower, by its relaxation alone, once the defect has moved to a site nearby, which isn't counted here. Bare: In HSE06 these atoms have left their sites in the clean stack, by up to 1.8 Å: in charge +2, +1 and 0, Al178. The energies and levels of such a charge include that rearrangement. Bare: In charge +2 the atoms ended in different forms in HSE06 and r²SCAN, so part of their difference is one of structure. Bare: In HSE06's charge +2, +1 and 0 the stack has rebonded well beyond the defect, and an atom over 5 Å away has moved by over 1 Å. Its energy and levels include that rearrangement. With the passivant: In HSE06 these atoms have left their sites in the clean stack, by up to 2.9 Å: in charge +5, Ga11, Al178 and O216; in charge +4, Ga11 and Al178; in charge +3, +2 and +1, O137 and Al178. The energies and levels of such a charge include that rearrangement. With the passivant: In HSE06's charge +5, +4, +3, +2 and +1 the stack has rebonded well beyond the defect, and an atom over 5 Å away has moved by over 1 Å. Its energy and levels include that rearrangement. With the passivant: In HSE06 the far atoms' potential fits the model of charge +5 poorly, so its correction is less sure. ", "HSE06": 1.18, "HISS": 1.65, "r²SCAN": 0.13}, {"member": "NH", "note": "In HSE06 these two charges are never the lowest together. In HSE06's charge +6 the group has come apart, as H272 has left it. In HSE06's charge +5 the group has come apart, as H272 has left it. In HSE06's charge +4 the group has come apart, as H272 has left it. In HSE06's charge +2 the group has come apart, as H272 has left it. In HSE06's charge +5 and +4 the passivated vacancy has moved or spread, by the test that the bare one has. Such a charge's energies and levels include that rearrangement. Bare: In HSE06 charge +2 lies 0.25 eV lower, by its relaxation alone, once the defect has moved to a site nearby, which isn't counted here. Bare: In HSE06 these atoms have left their sites in the clean stack, by up to 1.8 Å: in charge +2, +1 and 0, Al178. The energies and levels of such a charge include that rearrangement. Bare: In charge +2 the atoms ended in different forms in HSE06 and r²SCAN, so part of their difference is one of structure. Bare: In HSE06's charge +2, +1 and 0 the stack has rebonded well beyond the defect, and an atom over 5 Å away has moved by over 1 Å. Its energy and levels include that rearrangement. With the passivant: In HSE06 these atoms have left their sites in the clean stack, by up to 2.9 Å: in charge +6 and +5, Zn59, O137 and O240; in charge +4, N271, Zn59 and O240. The energies and levels of such a charge include that rearrangement. With the passivant: In charge +6 the atoms ended in different forms in HSE06 and r²SCAN, so part of their difference is one of structure. With the passivant: In HSE06's charge +6, +5 and +4 the stack has rebonded well beyond the defect, and an atom over 5 Å away has moved by over 1 Å. Its energy and levels include that rearrangement. With the passivant: In HSE06 the far atoms' potential fits the model of charge +6 and +5 poorly, so its correction is less sure.", "HSE06": 0.99, "TASK": -0.36}]}, {"quantity": "the level +3/+2 with the passivant, in eV over the valence edge of amorphous InGaZnO₄", "methods_and_checks": ["Plane-wave PAW DFT, with waves that fade out about a cutoff of 510 eV and end at 561, the one k-point (¼, ¼, ¼) and 0.01 eV of Gaussian smearing. The meta-GGA r²SCAN and the screened hybrid HSE06 each relaxed all the atoms, at a fixed lattice. The learned potential PET-MAD proposed the forms. Each defect is in its lowest held charge, and a group such as OH is whole unless a note says otherwise. A layer's band edges are calculated apart, in the same functional on a k-mesh, and lined up by the potential at its inner atoms. They are the bulk material's, and lack a thin layer's confinement, though a monolayer's are those of the lone sheet. A crystal's have r²SCAN's shift from spin–orbit coupling, which nothing else has, and a glass's lie in the tails of its bands. Against 10 measured activation energies of H₂'s reaction with dangling bonds and of the H's loss, with zero-point terms, HSE06 was 0.35 eV off on average (16% of their size). That missed our marks, but beat predicting no change between like cases. The others' mean misses were: HISS 0.36 eV (17%), r²SCAN 0.39 eV (18%). At the Si and Ge of a channel, its barriers counted from H₂ in the gas were on average 0.33 eV too low (21%), and its energies to free an H atom 0.48 eV too high (18%). Some of the measured barriers count from H₂ dissolved in the oxide, which could move that first error by 0.1 eV (6%) either way. Those are all in Si, SiGe, SiC or SiO₂, and no other material's, passivant's or step's energy was checked. r²SCAN's anharmonic X–H stretches were on average 2.6% from 12 measured ones, some of them on free surfaces. That failed our check, as it did no better between like cases than predicting no change. Against 10 measured levels of dangling bonds at Si and SiC under SiO₂, HSE06 was 0.58 eV off on average (28% of the gap). That failed our check, as it did no better between like cases than predicting no change. On Si its +1/0 levels were on average 0.31 eV too low (28%), and its 0/−1 levels 0.13 eV too high (12%). Against 46 measured levels of main-group defects in bulk crystals, placed in the middle of such stacks' channels, HSE06 gave a value for 43, and was 0.13 eV off on average (7% of the gap). That missed our marks, but beat predicting no change between like cases. Against 24 measured levels of transition metals placed likewise, HSE06 was 0.18 eV off on average (13% of the gap). That passed our check. Against 9 measured levels in insulators, which are less surely assigned, HSE06 gave a value for 7, and was 0.54 eV off on average (8% of the insulator's calculated gap), mostly too low. That missed our marks, but beat predicting no change between like cases. Against 36 measured valence offsets at insulators, HSE06 was 0.73 eV off on average (36% of their size), mostly too low. That missed our marks, but beat predicting no change between like cases. HSE06's isotropic hyperfine couplings were a median of 22% from 9 measured ones. That missed our marks, but beat predicting no change between like cases. For amorphous Al₂O₃ on amorphous InGaZnO₄, the HSE06 barrier for holes from amorphous InGaZnO₄ into amorphous Al₂O₃, as a mean over its interfaces, is 1.21 eV (127%) under one laboratory's measurement, and has the opposite sign, so which side's band edge is the higher is probably wrong here."], "members": [{"member": "2 H", "note": "In HSE06 these two charges are never the lowest together. In HSE06's charge +4 the passivant has left the vacancy's neighbours, and bonds only to O70 and O246. That charge's energies and levels are those of the open vacancy with the passivant beside it. In HSE06's charge +3 the passivant has left the vacancy's neighbours, and bonds only to O70 and O246. That charge's energies and levels are those of the open vacancy with the passivant beside it. In HSE06's charge +2 the passivant has left the vacancy's neighbours, and bonds only to O70 and O193. That charge's energies and levels are those of the open vacancy with the passivant beside it. Bare: In HSE06 charge +2 lies 0.25 eV lower, by its relaxation alone, once the defect has moved to a site nearby, which isn't counted here. Bare: In HSE06 these atoms have left their sites in the clean stack, by up to 1.8 Å: in charge +2, +1 and 0, Al178. The energies and levels of such a charge include that rearrangement. Bare: In charge +2 the atoms ended in different forms in HSE06 and r²SCAN, so part of their difference is one of structure. Bare: In HSE06's charge +2, +1 and 0 the stack has rebonded well beyond the defect, and an atom over 5 Å away has moved by over 1 Å. Its energy and levels include that rearrangement. With the passivant: In HSE06 these atoms have left their sites in the clean stack, by up to 1.9 Å: in charge +4, Ga14 and Al178; in charge +3 and +2, Al178 and O246. The energies and levels of such a charge include that rearrangement. With the passivant: In charge +2 the atoms ended in different forms in HSE06 and r²SCAN, so part of their difference is one of structure. With the passivant: In HSE06's charge +4, +3 and +2 the stack has rebonded well beyond the defect, and an atom over 5 Å away has moved by over 1 Å. Its energy and levels include that rearrangement. ", "HSE06": 1.77, "HISS": 2.36, "TASK": 1.04, "r²SCAN": 0.97}, {"member": "2 N in place of 2 O beside it", "note": "In HSE06 these two charges are never the lowest together. Bare: In HSE06 charge +2 lies 0.25 eV lower, by its relaxation alone, once the defect has moved to a site nearby, which isn't counted here. Bare: In HSE06 these atoms have left their sites in the clean stack, by up to 1.8 Å: in charge +2, +1 and 0, Al178. The energies and levels of such a charge include that rearrangement. Bare: In charge +2 the atoms ended in different forms in HSE06 and r²SCAN, so part of their difference is one of structure. Bare: In HSE06's charge +2, +1 and 0 the stack has rebonded well beyond the defect, and an atom over 5 Å away has moved by over 1 Å. Its energy and levels include that rearrangement. With the passivant: In HSE06's charge +3 a neighbouring N has moved into the vacant site and left its own, which makes another defect. So a level between such a charge and another joins two different defects. With the passivant: In HSE06 these atoms have left their sites in the clean stack, by up to 2.5 Å: in charge +5 and +4, N272, Ga11, Zn59 and Al178; in charge +3, N272 and Ga11; in charge +2, N272 and Al178; in charge +1, N272, Zn47 and Al178; in charge 0, Ga14 and Al178. The energies and levels of such a charge include that rearrangement. With the passivant: In charge +4 and +2 the atoms ended in different forms in HSE06 and r²SCAN, so part of their difference is one of structure. With the passivant: In HSE06's charge +5, +4 and 0 the stack has rebonded well beyond the defect, and an atom over 5 Å away has moved by over 1 Å. Its energy and levels include that rearrangement. With the passivant: In HSE06 the far atoms' potential fits the model of charge +5 and +4 poorly, so its correction is less sure.", "HSE06": 1.64, "HISS": 2.22, "TASK": 0.62, "r²SCAN": 0.61}, {"member": "H", "note": "In HSE06 these two charges are never the lowest together. In HSE06's charge +3 the passivant has left the vacancy's neighbours, and bonds only to O70. The vacancy has itself moved or spread, so that charge's energies and levels include a rearrangement. In HSE06's charge +2 the passivant has left the vacancy's neighbours, and bonds only to O193. That charge's energies and levels are those of the open vacancy with the passivant beside it. In HSE06's charge +1 the passivant has left the vacancy's neighbours, and bonds only to O193. That charge's energies and levels are those of the open vacancy with the passivant beside it. This site's other passivants may count from the higher form, so their energies needn't compare with these. Bare: In HSE06's charge +2 the form given has rebonded, so that the defect left the site at which it was made, or spread into the glass. A level to a charge that stayed includes that rearrangement, which needn't be undone when the carrier returns. Bare: In HSE06 these atoms have left their sites in the clean stack, by up to 1.7 Å: in charge +1 and 0, Al178. The energies and levels of such a charge include that rearrangement. Bare: In HSE06's charge +1 and 0 the stack has rebonded well beyond the defect, and an atom over 5 Å away has moved by over 1 Å. Its energy and levels include that rearrangement. With the passivant: In HSE06 these atoms have left their sites in the clean stack, by up to 1.9 Å: in charge +3, Zn59, O113, Al178 and O216; in charge +2 and +1, O113, Al178 and O246. The energies and levels of such a charge include that rearrangement. With the passivant: In HSE06's charge +3, +2 and +1 the stack has rebonded well beyond the defect, and an atom over 5 Å away has moved by over 1 Å. Its energy and levels include that rearrangement.", "HSE06": 3.92, "HISS": 4.68, "TASK": 2.85, "r²SCAN": 2.82}, {"member": "N", "note": "In HSE06 these two charges are never the lowest together. In HSE06's charge +5 the passivant has left the vacancy's neighbours, and bonds only to O216. That charge's energies and levels are those of the open vacancy with the passivant beside it. In HSE06's charge +4 the passivant has left the vacancy's neighbours, and bonds only to O216. That charge's energies and levels are those of the open vacancy with the passivant beside it. Bare: In HSE06 charge +2 lies 0.25 eV lower, by its relaxation alone, once the defect has moved to a site nearby, which isn't counted here. Bare: In HSE06 these atoms have left their sites in the clean stack, by up to 1.8 Å: in charge +2, +1 and 0, Al178. The energies and levels of such a charge include that rearrangement. Bare: In charge +2 the atoms ended in different forms in HSE06 and r²SCAN, so part of their difference is one of structure. Bare: In HSE06's charge +2, +1 and 0 the stack has rebonded well beyond the defect, and an atom over 5 Å away has moved by over 1 Å. Its energy and levels include that rearrangement. With the passivant: In HSE06 these atoms have left their sites in the clean stack, by up to 2.9 Å: in charge +5, Ga11, Al178 and O216; in charge +4, Ga11 and Al178; in charge +3, +2 and +1, O137 and Al178. The energies and levels of such a charge include that rearrangement. With the passivant: In HSE06's charge +5, +4, +3, +2 and +1 the stack has rebonded well beyond the defect, and an atom over 5 Å away has moved by over 1 Å. Its energy and levels include that rearrangement. With the passivant: In HSE06 the far atoms' potential fits the model of charge +5 poorly, so its correction is less sure. ", "HSE06": 1.03, "HISS": 1.46, "TASK": 0.51, "r²SCAN": 0.19}], "agreement": {"margin": 0.05, "HISS against HSE06": {"on_each_member's_sign": {"agree": 4, "disagree": 0}, "on_each_pair's_order": {"agree": 6, "disagree": 0}, "mean_difference": 0.59, "mean_absolute_difference_as_percent_of_the_mean_size": 28.2, "mean_absolute_difference_in_changes_between_members_as_percent_of_their_mean_size": 11.4}, "TASK against HSE06": {"on_each_member's_sign": {"agree": 4, "disagree": 0}, "on_each_pair's_order": {"agree": 6, "disagree": 0}, "mean_difference": -0.835, "mean_absolute_difference_as_percent_of_the_mean_size": 40.0, "mean_absolute_difference_in_changes_between_members_as_percent_of_their_mean_size": 22.0}, "r²SCAN against HSE06": {"on_each_member's_sign": {"agree": 4, "disagree": 0}, "on_each_pair's_order": {"agree": 6, "disagree": 0}, "mean_difference": -0.943, "mean_absolute_difference_as_percent_of_the_mean_size": 45.1, "mean_absolute_difference_in_changes_between_members_as_percent_of_their_mean_size": 12.4}}}, {"quantity": "the level +2/0 with the passivant, in eV over the valence edge of amorphous InGaZnO₄", "methods_and_checks": ["Plane-wave PAW DFT, with waves that fade out about a cutoff of 510 eV and end at 561, the one k-point (¼, ¼, ¼) and 0.01 eV of Gaussian smearing. The meta-GGA r²SCAN and the screened hybrid HSE06 each relaxed all the atoms, at a fixed lattice. The learned potential PET-MAD proposed the forms. Each defect is in its lowest held charge, and a group such as OH is whole unless a note says otherwise. A layer's band edges are calculated apart, in the same functional on a k-mesh, and lined up by the potential at its inner atoms. They are the bulk material's, and lack a thin layer's confinement, though a monolayer's are those of the lone sheet. A crystal's have r²SCAN's shift from spin–orbit coupling, which nothing else has, and a glass's lie in the tails of its bands. Against 10 measured activation energies of H₂'s reaction with dangling bonds and of the H's loss, with zero-point terms, HSE06 was 0.35 eV off on average (16% of their size). That missed our marks, but beat predicting no change between like cases. The others' mean misses were: HISS 0.36 eV (17%), r²SCAN 0.39 eV (18%). At the Si and Ge of a channel, its barriers counted from H₂ in the gas were on average 0.33 eV too low (21%), and its energies to free an H atom 0.48 eV too high (18%). Some of the measured barriers count from H₂ dissolved in the oxide, which could move that first error by 0.1 eV (6%) either way. Those are all in Si, SiGe, SiC or SiO₂, and no other material's, passivant's or step's energy was checked. r²SCAN's anharmonic X–H stretches were on average 2.6% from 12 measured ones, some of them on free surfaces. That failed our check, as it did no better between like cases than predicting no change. Against 10 measured levels of dangling bonds at Si and SiC under SiO₂, HSE06 was 0.58 eV off on average (28% of the gap). That failed our check, as it did no better between like cases than predicting no change. On Si its +1/0 levels were on average 0.31 eV too low (28%), and its 0/−1 levels 0.13 eV too high (12%). Against 46 measured levels of main-group defects in bulk crystals, placed in the middle of such stacks' channels, HSE06 gave a value for 43, and was 0.13 eV off on average (7% of the gap). That missed our marks, but beat predicting no change between like cases. Against 24 measured levels of transition metals placed likewise, HSE06 was 0.18 eV off on average (13% of the gap). That passed our check. Against 9 measured levels in insulators, which are less surely assigned, HSE06 gave a value for 7, and was 0.54 eV off on average (8% of the insulator's calculated gap), mostly too low. That missed our marks, but beat predicting no change between like cases. Against 36 measured valence offsets at insulators, HSE06 was 0.73 eV off on average (36% of their size), mostly too low. That missed our marks, but beat predicting no change between like cases. HSE06's isotropic hyperfine couplings were a median of 22% from 9 measured ones. That missed our marks, but beat predicting no change between like cases. For amorphous Al₂O₃ on amorphous InGaZnO₄, the HSE06 barrier for holes from amorphous InGaZnO₄ into amorphous Al₂O₃, as a mean over its interfaces, is 1.21 eV (127%) under one laboratory's measurement, and has the opposite sign, so which side's band edge is the higher is probably wrong here."], "members": [{"member": "2 H", "note": "In HSE06's charge +4 the passivant has left the vacancy's neighbours, and bonds only to O70 and O246. That charge's energies and levels are those of the open vacancy with the passivant beside it. In HSE06's charge +3 the passivant has left the vacancy's neighbours, and bonds only to O70 and O246. That charge's energies and levels are those of the open vacancy with the passivant beside it. In HSE06's charge +2 the passivant has left the vacancy's neighbours, and bonds only to O70 and O193. That charge's energies and levels are those of the open vacancy with the passivant beside it. Bare: In HSE06 charge +2 lies 0.25 eV lower, by its relaxation alone, once the defect has moved to a site nearby, which isn't counted here. Bare: In HSE06 these atoms have left their sites in the clean stack, by up to 1.8 Å: in charge +2, +1 and 0, Al178. The energies and levels of such a charge include that rearrangement. Bare: In charge +2 the atoms ended in different forms in HSE06 and r²SCAN, so part of their difference is one of structure. Bare: In HSE06's charge +2, +1 and 0 the stack has rebonded well beyond the defect, and an atom over 5 Å away has moved by over 1 Å. Its energy and levels include that rearrangement. With the passivant: In HSE06 these atoms have left their sites in the clean stack, by up to 1.9 Å: in charge +4, Ga14 and Al178; in charge +3 and +2, Al178 and O246. The energies and levels of such a charge include that rearrangement. With the passivant: In charge +2 the atoms ended in different forms in HSE06 and r²SCAN, so part of their difference is one of structure. With the passivant: In HSE06's charge +4, +3 and +2 the stack has rebonded well beyond the defect, and an atom over 5 Å away has moved by over 1 Å. Its energy and levels include that rearrangement. ", "HSE06": 3.89, "HISS": 4.33, "TASK": 3.18, "r²SCAN": 2.97}, {"member": "N", "note": "In HSE06's charge +5 the passivant has left the vacancy's neighbours, and bonds only to O216. That charge's energies and levels are those of the open vacancy with the passivant beside it. In HSE06's charge +4 the passivant has left the vacancy's neighbours, and bonds only to O216. That charge's energies and levels are those of the open vacancy with the passivant beside it. Bare: In HSE06 charge +2 lies 0.25 eV lower, by its relaxation alone, once the defect has moved to a site nearby, which isn't counted here. Bare: In HSE06 these atoms have left their sites in the clean stack, by up to 1.8 Å: in charge +2, +1 and 0, Al178. The energies and levels of such a charge include that rearrangement. Bare: In charge +2 the atoms ended in different forms in HSE06 and r²SCAN, so part of their difference is one of structure. Bare: In HSE06's charge +2, +1 and 0 the stack has rebonded well beyond the defect, and an atom over 5 Å away has moved by over 1 Å. Its energy and levels include that rearrangement. With the passivant: In HSE06 these atoms have left their sites in the clean stack, by up to 2.9 Å: in charge +5, Ga11, Al178 and O216; in charge +4, Ga11 and Al178; in charge +3, +2 and +1, O137 and Al178. The energies and levels of such a charge include that rearrangement. With the passivant: In HSE06's charge +5, +4, +3, +2 and +1 the stack has rebonded well beyond the defect, and an atom over 5 Å away has moved by over 1 Å. Its energy and levels include that rearrangement. With the passivant: In HSE06 the far atoms' potential fits the model of charge +5 poorly, so its correction is less sure. ", "HSE06": 1.74, "HISS": 2.21, "TASK": 0.86, "r²SCAN": 0.8}], "agreement": {"margin": 0.05, "HISS against HSE06": {"on_each_member's_sign": {"agree": 2, "disagree": 0}, "on_each_pair's_order": {"agree": 1, "disagree": 0}, "mean_difference": 0.455, "mean_absolute_difference_as_percent_of_the_mean_size": 16.2, "mean_absolute_difference_in_changes_between_members_as_percent_of_their_mean_size": 1.4}, "TASK against HSE06": {"on_each_member's_sign": {"agree": 2, "disagree": 0}, "on_each_pair's_order": {"agree": 1, "disagree": 0}, "mean_difference": -0.795, "mean_absolute_difference_as_percent_of_the_mean_size": 28.2, "mean_absolute_difference_in_changes_between_members_as_percent_of_their_mean_size": 7.9}, "r²SCAN against HSE06": {"on_each_member's_sign": {"agree": 2, "disagree": 0}, "on_each_pair's_order": {"agree": 1, "disagree": 0}, "mean_difference": -0.93, "mean_absolute_difference_as_percent_of_the_mean_size": 33.0, "mean_absolute_difference_in_changes_between_members_as_percent_of_their_mean_size": 0.9}}}, {"quantity": "the level +5/+4 with the passivant, in eV over the valence edge of amorphous InGaZnO₄", "methods_and_checks": ["Plane-wave PAW DFT, with waves that fade out about a cutoff of 510 eV and end at 561, the one k-point (¼, ¼, ¼) and 0.01 eV of Gaussian smearing. The meta-GGA r²SCAN and the screened hybrid HSE06 each relaxed all the atoms, at a fixed lattice. The learned potential PET-MAD proposed the forms. Each defect is in its lowest held charge, and a group such as OH is whole unless a note says otherwise. A layer's band edges are calculated apart, in the same functional on a k-mesh, and lined up by the potential at its inner atoms. They are the bulk material's, and lack a thin layer's confinement, though a monolayer's are those of the lone sheet. A crystal's have r²SCAN's shift from spin–orbit coupling, which nothing else has, and a glass's lie in the tails of its bands. Against 10 measured activation energies of H₂'s reaction with dangling bonds and of the H's loss, with zero-point terms, HSE06 was 0.35 eV off on average (16% of their size). That missed our marks, but beat predicting no change between like cases. The others' mean misses were: HISS 0.36 eV (17%), r²SCAN 0.39 eV (18%). At the Si and Ge of a channel, its barriers counted from H₂ in the gas were on average 0.33 eV too low (21%), and its energies to free an H atom 0.48 eV too high (18%). Some of the measured barriers count from H₂ dissolved in the oxide, which could move that first error by 0.1 eV (6%) either way. Those are all in Si, SiGe, SiC or SiO₂, and no other material's, passivant's or step's energy was checked. r²SCAN's anharmonic X–H stretches were on average 2.6% from 12 measured ones, some of them on free surfaces. That failed our check, as it did no better between like cases than predicting no change. Against 10 measured levels of dangling bonds at Si and SiC under SiO₂, HSE06 was 0.58 eV off on average (28% of the gap). That failed our check, as it did no better between like cases than predicting no change. On Si its +1/0 levels were on average 0.31 eV too low (28%), and its 0/−1 levels 0.13 eV too high (12%). Against 46 measured levels of main-group defects in bulk crystals, placed in the middle of such stacks' channels, HSE06 gave a value for 43, and was 0.13 eV off on average (7% of the gap). That missed our marks, but beat predicting no change between like cases. Against 24 measured levels of transition metals placed likewise, HSE06 was 0.18 eV off on average (13% of the gap). That passed our check. Against 9 measured levels in insulators, which are less surely assigned, HSE06 gave a value for 7, and was 0.54 eV off on average (8% of the insulator's calculated gap), mostly too low. That missed our marks, but beat predicting no change between like cases. Against 36 measured valence offsets at insulators, HSE06 was 0.73 eV off on average (36% of their size), mostly too low. That missed our marks, but beat predicting no change between like cases. HSE06's isotropic hyperfine couplings were a median of 22% from 9 measured ones. That missed our marks, but beat predicting no change between like cases. For amorphous Al₂O₃ on amorphous InGaZnO₄, the HSE06 barrier for holes from amorphous InGaZnO₄ into amorphous Al₂O₃, as a mean over its interfaces, is 1.21 eV (127%) under one laboratory's measurement, and has the opposite sign, so which side's band edge is the higher is probably wrong here."], "members": [{"member": "2 N in place of 2 O beside it", "note": "Bare: In HSE06 charge +2 lies 0.25 eV lower, by its relaxation alone, once the defect has moved to a site nearby, which isn't counted here. Bare: In HSE06 these atoms have left their sites in the clean stack, by up to 1.8 Å: in charge +2, +1 and 0, Al178. The energies and levels of such a charge include that rearrangement. Bare: In charge +2 the atoms ended in different forms in HSE06 and r²SCAN, so part of their difference is one of structure. Bare: In HSE06's charge +2, +1 and 0 the stack has rebonded well beyond the defect, and an atom over 5 Å away has moved by over 1 Å. Its energy and levels include that rearrangement. With the passivant: In HSE06's charge +3 a neighbouring N has moved into the vacant site and left its own, which makes another defect. So a level between such a charge and another joins two different defects. With the passivant: In HSE06 these atoms have left their sites in the clean stack, by up to 2.5 Å: in charge +5 and +4, N272, Ga11, Zn59 and Al178; in charge +3, N272 and Ga11; in charge +2, N272 and Al178; in charge +1, N272, Zn47 and Al178; in charge 0, Ga14 and Al178. The energies and levels of such a charge include that rearrangement. With the passivant: In charge +4 and +2 the atoms ended in different forms in HSE06 and r²SCAN, so part of their difference is one of structure. With the passivant: In HSE06's charge +5, +4 and 0 the stack has rebonded well beyond the defect, and an atom over 5 Å away has moved by over 1 Å. Its energy and levels include that rearrangement. With the passivant: In HSE06 the far atoms' potential fits the model of charge +5 and +4 poorly, so its correction is less sure.", "HSE06": 0.74, "HISS": 1.4, "TASK": -0.25}, {"member": "N", "note": "In HSE06's charge +5 the passivant has left the vacancy's neighbours, and bonds only to O216. That charge's energies and levels are those of the open vacancy with the passivant beside it. In HSE06's charge +4 the passivant has left the vacancy's neighbours, and bonds only to O216. That charge's energies and levels are those of the open vacancy with the passivant beside it. Bare: In HSE06 charge +2 lies 0.25 eV lower, by its relaxation alone, once the defect has moved to a site nearby, which isn't counted here. Bare: In HSE06 these atoms have left their sites in the clean stack, by up to 1.8 Å: in charge +2, +1 and 0, Al178. The energies and levels of such a charge include that rearrangement. Bare: In charge +2 the atoms ended in different forms in HSE06 and r²SCAN, so part of their difference is one of structure. Bare: In HSE06's charge +2, +1 and 0 the stack has rebonded well beyond the defect, and an atom over 5 Å away has moved by over 1 Å. Its energy and levels include that rearrangement. With the passivant: In HSE06 these atoms have left their sites in the clean stack, by up to 2.9 Å: in charge +5, Ga11, Al178 and O216; in charge +4, Ga11 and Al178; in charge +3, +2 and +1, O137 and Al178. The energies and levels of such a charge include that rearrangement. With the passivant: In HSE06's charge +5, +4, +3, +2 and +1 the stack has rebonded well beyond the defect, and an atom over 5 Å away has moved by over 1 Å. Its energy and levels include that rearrangement. With the passivant: In HSE06 the far atoms' potential fits the model of charge +5 poorly, so its correction is less sure. ", "HSE06": 0.91, "HISS": 1.12, "TASK": 0.02}, {"member": "NH", "note": "In HSE06 these two charges are never the lowest together. In HSE06's charge +6 the group has come apart, as H272 has left it. In HSE06's charge +5 the group has come apart, as H272 has left it. In HSE06's charge +4 the group has come apart, as H272 has left it. In HSE06's charge +2 the group has come apart, as H272 has left it. In HSE06's charge +5 and +4 the passivated vacancy has moved or spread, by the test that the bare one has. Such a charge's energies and levels include that rearrangement. Bare: In HSE06 charge +2 lies 0.25 eV lower, by its relaxation alone, once the defect has moved to a site nearby, which isn't counted here. Bare: In HSE06 these atoms have left their sites in the clean stack, by up to 1.8 Å: in charge +2, +1 and 0, Al178. The energies and levels of such a charge include that rearrangement. Bare: In charge +2 the atoms ended in different forms in HSE06 and r²SCAN, so part of their difference is one of structure. Bare: In HSE06's charge +2, +1 and 0 the stack has rebonded well beyond the defect, and an atom over 5 Å away has moved by over 1 Å. Its energy and levels include that rearrangement. With the passivant: In HSE06 these atoms have left their sites in the clean stack, by up to 2.9 Å: in charge +6 and +5, Zn59, O137 and O240; in charge +4, N271, Zn59 and O240. The energies and levels of such a charge include that rearrangement. With the passivant: In charge +6 the atoms ended in different forms in HSE06 and r²SCAN, so part of their difference is one of structure. With the passivant: In HSE06's charge +6, +5 and +4 the stack has rebonded well beyond the defect, and an atom over 5 Å away has moved by over 1 Å. Its energy and levels include that rearrangement. With the passivant: In HSE06 the far atoms' potential fits the model of charge +6 and +5 poorly, so its correction is less sure.", "HSE06": 1.76, "HISS": 2.43, "TASK": 1.16, "r²SCAN": 0.91}]}, {"quantity": "the level +3/+1 with the passivant, in eV over the valence edge of amorphous InGaZnO₄", "methods_and_checks": ["Plane-wave PAW DFT, with waves that fade out about a cutoff of 510 eV and end at 561, the one k-point (¼, ¼, ¼) and 0.01 eV of Gaussian smearing. The meta-GGA r²SCAN and the screened hybrid HSE06 each relaxed all the atoms, at a fixed lattice. The learned potential PET-MAD proposed the forms. Each defect is in its lowest held charge, and a group such as OH is whole unless a note says otherwise. A layer's band edges are calculated apart, in the same functional on a k-mesh, and lined up by the potential at its inner atoms. They are the bulk material's, and lack a thin layer's confinement, though a monolayer's are those of the lone sheet. A crystal's have r²SCAN's shift from spin–orbit coupling, which nothing else has, and a glass's lie in the tails of its bands. Against 10 measured activation energies of H₂'s reaction with dangling bonds and of the H's loss, with zero-point terms, HSE06 was 0.35 eV off on average (16% of their size). That missed our marks, but beat predicting no change between like cases. The others' mean misses were: HISS 0.36 eV (17%), r²SCAN 0.39 eV (18%). At the Si and Ge of a channel, its barriers counted from H₂ in the gas were on average 0.33 eV too low (21%), and its energies to free an H atom 0.48 eV too high (18%). Some of the measured barriers count from H₂ dissolved in the oxide, which could move that first error by 0.1 eV (6%) either way. Those are all in Si, SiGe, SiC or SiO₂, and no other material's, passivant's or step's energy was checked. r²SCAN's anharmonic X–H stretches were on average 2.6% from 12 measured ones, some of them on free surfaces. That failed our check, as it did no better between like cases than predicting no change. Against 10 measured levels of dangling bonds at Si and SiC under SiO₂, HSE06 was 0.58 eV off on average (28% of the gap). That failed our check, as it did no better between like cases than predicting no change. On Si its +1/0 levels were on average 0.31 eV too low (28%), and its 0/−1 levels 0.13 eV too high (12%). Against 46 measured levels of main-group defects in bulk crystals, placed in the middle of such stacks' channels, HSE06 gave a value for 43, and was 0.13 eV off on average (7% of the gap). That missed our marks, but beat predicting no change between like cases. Against 24 measured levels of transition metals placed likewise, HSE06 was 0.18 eV off on average (13% of the gap). That passed our check. Against 9 measured levels in insulators, which are less surely assigned, HSE06 gave a value for 7, and was 0.54 eV off on average (8% of the insulator's calculated gap), mostly too low. That missed our marks, but beat predicting no change between like cases. Against 36 measured valence offsets at insulators, HSE06 was 0.73 eV off on average (36% of their size), mostly too low. That missed our marks, but beat predicting no change between like cases. HSE06's isotropic hyperfine couplings were a median of 22% from 9 measured ones. That missed our marks, but beat predicting no change between like cases. For amorphous Al₂O₃ on amorphous InGaZnO₄, the HSE06 barrier for holes from amorphous InGaZnO₄ into amorphous Al₂O₃, as a mean over its interfaces, is 1.21 eV (127%) under one laboratory's measurement, and has the opposite sign, so which side's band edge is the higher is probably wrong here."], "members": [{"member": "2 N in place of 2 O beside it", "note": "Bare: In HSE06 charge +2 lies 0.25 eV lower, by its relaxation alone, once the defect has moved to a site nearby, which isn't counted here. Bare: In HSE06 these atoms have left their sites in the clean stack, by up to 1.8 Å: in charge +2, +1 and 0, Al178. The energies and levels of such a charge include that rearrangement. Bare: In charge +2 the atoms ended in different forms in HSE06 and r²SCAN, so part of their difference is one of structure. Bare: In HSE06's charge +2, +1 and 0 the stack has rebonded well beyond the defect, and an atom over 5 Å away has moved by over 1 Å. Its energy and levels include that rearrangement. With the passivant: In HSE06's charge +3 a neighbouring N has moved into the vacant site and left its own, which makes another defect. So a level between such a charge and another joins two different defects. With the passivant: In HSE06 these atoms have left their sites in the clean stack, by up to 2.5 Å: in charge +5 and +4, N272, Ga11, Zn59 and Al178; in charge +3, N272 and Ga11; in charge +2, N272 and Al178; in charge +1, N272, Zn47 and Al178; in charge 0, Ga14 and Al178. The energies and levels of such a charge include that rearrangement. With the passivant: In charge +4 and +2 the atoms ended in different forms in HSE06 and r²SCAN, so part of their difference is one of structure. With the passivant: In HSE06's charge +5, +4 and 0 the stack has rebonded well beyond the defect, and an atom over 5 Å away has moved by over 1 Å. Its energy and levels include that rearrangement. With the passivant: In HSE06 the far atoms' potential fits the model of charge +5 and +4 poorly, so its correction is less sure.", "HSE06": 1.47, "HISS": 1.92, "TASK": 0.5, "r²SCAN": 0.55}, {"member": "H", "note": "In HSE06's charge +3 the passivant has left the vacancy's neighbours, and bonds only to O70. The vacancy has itself moved or spread, so that charge's energies and levels include a rearrangement. In HSE06's charge +2 the passivant has left the vacancy's neighbours, and bonds only to O193. That charge's energies and levels are those of the open vacancy with the passivant beside it. In HSE06's charge +1 the passivant has left the vacancy's neighbours, and bonds only to O193. That charge's energies and levels are those of the open vacancy with the passivant beside it. This site's other passivants may count from the higher form, so their energies needn't compare with these. Bare: In HSE06's charge +2 the form given has rebonded, so that the defect left the site at which it was made, or spread into the glass. A level to a charge that stayed includes that rearrangement, which needn't be undone when the carrier returns. Bare: In HSE06 these atoms have left their sites in the clean stack, by up to 1.7 Å: in charge +1 and 0, Al178. The energies and levels of such a charge include that rearrangement. Bare: In HSE06's charge +1 and 0 the stack has rebonded well beyond the defect, and an atom over 5 Å away has moved by over 1 Å. Its energy and levels include that rearrangement. With the passivant: In HSE06 these atoms have left their sites in the clean stack, by up to 1.9 Å: in charge +3, Zn59, O113, Al178 and O216; in charge +2 and +1, O113, Al178 and O246. The energies and levels of such a charge include that rearrangement. With the passivant: In HSE06's charge +3, +2 and +1 the stack has rebonded well beyond the defect, and an atom over 5 Å away has moved by over 1 Å. Its energy and levels include that rearrangement.", "HSE06": 2.93, "HISS": 3.58}]}, {"quantity": "the level +2/+1 with the passivant, in eV over the valence edge of amorphous InGaZnO₄", "methods_and_checks": ["Plane-wave PAW DFT, with waves that fade out about a cutoff of 510 eV and end at 561, the one k-point (¼, ¼, ¼) and 0.01 eV of Gaussian smearing. The meta-GGA r²SCAN and the screened hybrid HSE06 each relaxed all the atoms, at a fixed lattice. The learned potential PET-MAD proposed the forms. Each defect is in its lowest held charge, and a group such as OH is whole unless a note says otherwise. A layer's band edges are calculated apart, in the same functional on a k-mesh, and lined up by the potential at its inner atoms. They are the bulk material's, and lack a thin layer's confinement, though a monolayer's are those of the lone sheet. A crystal's have r²SCAN's shift from spin–orbit coupling, which nothing else has, and a glass's lie in the tails of its bands. Against 10 measured activation energies of H₂'s reaction with dangling bonds and of the H's loss, with zero-point terms, HSE06 was 0.35 eV off on average (16% of their size). That missed our marks, but beat predicting no change between like cases. The others' mean misses were: HISS 0.36 eV (17%), r²SCAN 0.39 eV (18%). At the Si and Ge of a channel, its barriers counted from H₂ in the gas were on average 0.33 eV too low (21%), and its energies to free an H atom 0.48 eV too high (18%). Some of the measured barriers count from H₂ dissolved in the oxide, which could move that first error by 0.1 eV (6%) either way. Those are all in Si, SiGe, SiC or SiO₂, and no other material's, passivant's or step's energy was checked. r²SCAN's anharmonic X–H stretches were on average 2.6% from 12 measured ones, some of them on free surfaces. That failed our check, as it did no better between like cases than predicting no change. Against 10 measured levels of dangling bonds at Si and SiC under SiO₂, HSE06 was 0.58 eV off on average (28% of the gap). That failed our check, as it did no better between like cases than predicting no change. On Si its +1/0 levels were on average 0.31 eV too low (28%), and its 0/−1 levels 0.13 eV too high (12%). Against 46 measured levels of main-group defects in bulk crystals, placed in the middle of such stacks' channels, HSE06 gave a value for 43, and was 0.13 eV off on average (7% of the gap). That missed our marks, but beat predicting no change between like cases. Against 24 measured levels of transition metals placed likewise, HSE06 was 0.18 eV off on average (13% of the gap). That passed our check. Against 9 measured levels in insulators, which are less surely assigned, HSE06 gave a value for 7, and was 0.54 eV off on average (8% of the insulator's calculated gap), mostly too low. That missed our marks, but beat predicting no change between like cases. Against 36 measured valence offsets at insulators, HSE06 was 0.73 eV off on average (36% of their size), mostly too low. That missed our marks, but beat predicting no change between like cases. HSE06's isotropic hyperfine couplings were a median of 22% from 9 measured ones. That missed our marks, but beat predicting no change between like cases. For amorphous Al₂O₃ on amorphous InGaZnO₄, the HSE06 barrier for holes from amorphous InGaZnO₄ into amorphous Al₂O₃, as a mean over its interfaces, is 1.21 eV (127%) under one laboratory's measurement, and has the opposite sign, so which side's band edge is the higher is probably wrong here."], "members": [{"member": "2 N in place of 2 O beside it", "note": "In HSE06 these two charges are never the lowest together. Bare: In HSE06 charge +2 lies 0.25 eV lower, by its relaxation alone, once the defect has moved to a site nearby, which isn't counted here. Bare: In HSE06 these atoms have left their sites in the clean stack, by up to 1.8 Å: in charge +2, +1 and 0, Al178. The energies and levels of such a charge include that rearrangement. Bare: In charge +2 the atoms ended in different forms in HSE06 and r²SCAN, so part of their difference is one of structure. Bare: In HSE06's charge +2, +1 and 0 the stack has rebonded well beyond the defect, and an atom over 5 Å away has moved by over 1 Å. Its energy and levels include that rearrangement. With the passivant: In HSE06's charge +3 a neighbouring N has moved into the vacant site and left its own, which makes another defect. So a level between such a charge and another joins two different defects. With the passivant: In HSE06 these atoms have left their sites in the clean stack, by up to 2.5 Å: in charge +5 and +4, N272, Ga11, Zn59 and Al178; in charge +3, N272 and Ga11; in charge +2, N272 and Al178; in charge +1, N272, Zn47 and Al178; in charge 0, Ga14 and Al178. The energies and levels of such a charge include that rearrangement. With the passivant: In charge +4 and +2 the atoms ended in different forms in HSE06 and r²SCAN, so part of their difference is one of structure. With the passivant: In HSE06's charge +5, +4 and 0 the stack has rebonded well beyond the defect, and an atom over 5 Å away has moved by over 1 Å. Its energy and levels include that rearrangement. With the passivant: In HSE06 the far atoms' potential fits the model of charge +5 and +4 poorly, so its correction is less sure.", "HSE06": 1.3, "HISS": 1.62, "TASK": 0.38, "r²SCAN": 0.48}, {"member": "H", "note": "In HSE06 these two charges are never the lowest together. In HSE06's charge +3 the passivant has left the vacancy's neighbours, and bonds only to O70. The vacancy has itself moved or spread, so that charge's energies and levels include a rearrangement. In HSE06's charge +2 the passivant has left the vacancy's neighbours, and bonds only to O193. That charge's energies and levels are those of the open vacancy with the passivant beside it. In HSE06's charge +1 the passivant has left the vacancy's neighbours, and bonds only to O193. That charge's energies and levels are those of the open vacancy with the passivant beside it. This site's other passivants may count from the higher form, so their energies needn't compare with these. Bare: In HSE06's charge +2 the form given has rebonded, so that the defect left the site at which it was made, or spread into the glass. A level to a charge that stayed includes that rearrangement, which needn't be undone when the carrier returns. Bare: In HSE06 these atoms have left their sites in the clean stack, by up to 1.7 Å: in charge +1 and 0, Al178. The energies and levels of such a charge include that rearrangement. Bare: In HSE06's charge +1 and 0 the stack has rebonded well beyond the defect, and an atom over 5 Å away has moved by over 1 Å. Its energy and levels include that rearrangement. With the passivant: In HSE06 these atoms have left their sites in the clean stack, by up to 1.9 Å: in charge +3, Zn59, O113, Al178 and O216; in charge +2 and +1, O113, Al178 and O246. The energies and levels of such a charge include that rearrangement. With the passivant: In HSE06's charge +3, +2 and +1 the stack has rebonded well beyond the defect, and an atom over 5 Å away has moved by over 1 Å. Its energy and levels include that rearrangement.", "HSE06": 1.93, "HISS": 2.49, "TASK": 1.18}, {"member": "N", "note": "In HSE06 these two charges are never the lowest together. In HSE06's charge +5 the passivant has left the vacancy's neighbours, and bonds only to O216. That charge's energies and levels are those of the open vacancy with the passivant beside it. In HSE06's charge +4 the passivant has left the vacancy's neighbours, and bonds only to O216. That charge's energies and levels are those of the open vacancy with the passivant beside it. Bare: In HSE06 charge +2 lies 0.25 eV lower, by its relaxation alone, once the defect has moved to a site nearby, which isn't counted here. Bare: In HSE06 these atoms have left their sites in the clean stack, by up to 1.8 Å: in charge +2, +1 and 0, Al178. The energies and levels of such a charge include that rearrangement. Bare: In charge +2 the atoms ended in different forms in HSE06 and r²SCAN, so part of their difference is one of structure. Bare: In HSE06's charge +2, +1 and 0 the stack has rebonded well beyond the defect, and an atom over 5 Å away has moved by over 1 Å. Its energy and levels include that rearrangement. With the passivant: In HSE06 these atoms have left their sites in the clean stack, by up to 2.9 Å: in charge +5, Ga11, Al178 and O216; in charge +4, Ga11 and Al178; in charge +3, +2 and +1, O137 and Al178. The energies and levels of such a charge include that rearrangement. With the passivant: In HSE06's charge +5, +4, +3, +2 and +1 the stack has rebonded well beyond the defect, and an atom over 5 Å away has moved by over 1 Å. Its energy and levels include that rearrangement. With the passivant: In HSE06 the far atoms' potential fits the model of charge +5 poorly, so its correction is less sure. ", "HSE06": 2.89, "HISS": 3.49, "TASK": 2.05, "r²SCAN": 1.98}, {"member": "NH", "note": "In HSE06 these two charges are never the lowest together. In HSE06's charge +6 the group has come apart, as H272 has left it. In HSE06's charge +5 the group has come apart, as H272 has left it. In HSE06's charge +4 the group has come apart, as H272 has left it. In HSE06's charge +2 the group has come apart, as H272 has left it. In HSE06's charge +5 and +4 the passivated vacancy has moved or spread, by the test that the bare one has. Such a charge's energies and levels include that rearrangement. Bare: In HSE06 charge +2 lies 0.25 eV lower, by its relaxation alone, once the defect has moved to a site nearby, which isn't counted here. Bare: In HSE06 these atoms have left their sites in the clean stack, by up to 1.8 Å: in charge +2, +1 and 0, Al178. The energies and levels of such a charge include that rearrangement. Bare: In charge +2 the atoms ended in different forms in HSE06 and r²SCAN, so part of their difference is one of structure. Bare: In HSE06's charge +2, +1 and 0 the stack has rebonded well beyond the defect, and an atom over 5 Å away has moved by over 1 Å. Its energy and levels include that rearrangement. With the passivant: In HSE06 these atoms have left their sites in the clean stack, by up to 2.9 Å: in charge +6 and +5, Zn59, O137 and O240; in charge +4, N271, Zn59 and O240. The energies and levels of such a charge include that rearrangement. With the passivant: In charge +6 the atoms ended in different forms in HSE06 and r²SCAN, so part of their difference is one of structure. With the passivant: In HSE06's charge +6, +5 and +4 the stack has rebonded well beyond the defect, and an atom over 5 Å away has moved by over 1 Å. Its energy and levels include that rearrangement. With the passivant: In HSE06 the far atoms' potential fits the model of charge +6 and +5 poorly, so its correction is less sure.", "HSE06": 0.05, "HISS": 0.46, "TASK": -1.13}, {"member": "S", "note": "In HSE06 these two charges are never the lowest together. In HSE06's charge +6 the passivant has left the vacancy's neighbours, and bonds only to O199, O122 and O205. That charge's energies and levels are those of the open vacancy with the passivant beside it. Bare: In HSE06 charge +2 lies 0.25 eV lower, by its relaxation alone, once the defect has moved to a site nearby, which isn't counted here. Bare: In HSE06 these atoms have left their sites in the clean stack, by up to 1.8 Å: in charge +2, +1 and 0, Al178. The energies and levels of such a charge include that rearrangement. Bare: In charge +2 the atoms ended in different forms in HSE06 and r²SCAN, so part of their difference is one of structure. Bare: In HSE06's charge +2, +1 and 0 the stack has rebonded well beyond the defect, and an atom over 5 Å away has moved by over 1 Å. Its energy and levels include that rearrangement. With the passivant: In HSE06 these atoms have left their sites in the clean stack, by up to 1.7 Å: in charge +6 and +2, Al164 and Al178; in charge +1, Al164. The energies and levels of such a charge include that rearrangement. With the passivant: In HSE06's charge +6 the stack has rebonded well beyond the defect, and an atom over 5 Å away has moved by over 1 Å. Its energy and levels include that rearrangement. With the passivant: In HSE06 the far atoms' potential fits the model of charge +6 poorly, so its correction is less sure.", "HSE06": 1.56, "HISS": 2.09, "TASK": 0.31, "r²SCAN": 0.5}]}, {"quantity": "the level +1/0 with the passivant, in eV over the valence edge of amorphous InGaZnO₄", "methods_and_checks": ["Plane-wave PAW DFT, with waves that fade out about a cutoff of 510 eV and end at 561, the one k-point (¼, ¼, ¼) and 0.01 eV of Gaussian smearing. The meta-GGA r²SCAN and the screened hybrid HSE06 each relaxed all the atoms, at a fixed lattice. The learned potential PET-MAD proposed the forms. Each defect is in its lowest held charge, and a group such as OH is whole unless a note says otherwise. A layer's band edges are calculated apart, in the same functional on a k-mesh, and lined up by the potential at its inner atoms. They are the bulk material's, and lack a thin layer's confinement, though a monolayer's are those of the lone sheet. A crystal's have r²SCAN's shift from spin–orbit coupling, which nothing else has, and a glass's lie in the tails of its bands. Against 10 measured activation energies of H₂'s reaction with dangling bonds and of the H's loss, with zero-point terms, HSE06 was 0.35 eV off on average (16% of their size). That missed our marks, but beat predicting no change between like cases. The others' mean misses were: HISS 0.36 eV (17%), r²SCAN 0.39 eV (18%). At the Si and Ge of a channel, its barriers counted from H₂ in the gas were on average 0.33 eV too low (21%), and its energies to free an H atom 0.48 eV too high (18%). Some of the measured barriers count from H₂ dissolved in the oxide, which could move that first error by 0.1 eV (6%) either way. Those are all in Si, SiGe, SiC or SiO₂, and no other material's, passivant's or step's energy was checked. r²SCAN's anharmonic X–H stretches were on average 2.6% from 12 measured ones, some of them on free surfaces. That failed our check, as it did no better between like cases than predicting no change. Against 10 measured levels of dangling bonds at Si and SiC under SiO₂, HSE06 was 0.58 eV off on average (28% of the gap). That failed our check, as it did no better between like cases than predicting no change. On Si its +1/0 levels were on average 0.31 eV too low (28%), and its 0/−1 levels 0.13 eV too high (12%). Against 46 measured levels of main-group defects in bulk crystals, placed in the middle of such stacks' channels, HSE06 gave a value for 43, and was 0.13 eV off on average (7% of the gap). That missed our marks, but beat predicting no change between like cases. Against 24 measured levels of transition metals placed likewise, HSE06 was 0.18 eV off on average (13% of the gap). That passed our check. Against 9 measured levels in insulators, which are less surely assigned, HSE06 gave a value for 7, and was 0.54 eV off on average (8% of the insulator's calculated gap), mostly too low. That missed our marks, but beat predicting no change between like cases. Against 36 measured valence offsets at insulators, HSE06 was 0.73 eV off on average (36% of their size), mostly too low. That missed our marks, but beat predicting no change between like cases. HSE06's isotropic hyperfine couplings were a median of 22% from 9 measured ones. That missed our marks, but beat predicting no change between like cases. For amorphous Al₂O₃ on amorphous InGaZnO₄, the HSE06 barrier for holes from amorphous InGaZnO₄ into amorphous Al₂O₃, as a mean over its interfaces, is 1.21 eV (127%) under one laboratory's measurement, and has the opposite sign, so which side's band edge is the higher is probably wrong here."], "members": [{"member": "2 N in place of 2 O beside it", "note": "Bare: In HSE06 charge +2 lies 0.25 eV lower, by its relaxation alone, once the defect has moved to a site nearby, which isn't counted here. Bare: In HSE06 these atoms have left their sites in the clean stack, by up to 1.8 Å: in charge +2, +1 and 0, Al178. The energies and levels of such a charge include that rearrangement. Bare: In charge +2 the atoms ended in different forms in HSE06 and r²SCAN, so part of their difference is one of structure. Bare: In HSE06's charge +2, +1 and 0 the stack has rebonded well beyond the defect, and an atom over 5 Å away has moved by over 1 Å. Its energy and levels include that rearrangement. With the passivant: In HSE06's charge +3 a neighbouring N has moved into the vacant site and left its own, which makes another defect. So a level between such a charge and another joins two different defects. With the passivant: In HSE06 these atoms have left their sites in the clean stack, by up to 2.5 Å: in charge +5 and +4, N272, Ga11, Zn59 and Al178; in charge +3, N272 and Ga11; in charge +2, N272 and Al178; in charge +1, N272, Zn47 and Al178; in charge 0, Ga14 and Al178. The energies and levels of such a charge include that rearrangement. With the passivant: In charge +4 and +2 the atoms ended in different forms in HSE06 and r²SCAN, so part of their difference is one of structure. With the passivant: In HSE06's charge +5, +4 and 0 the stack has rebonded well beyond the defect, and an atom over 5 Å away has moved by over 1 Å. Its energy and levels include that rearrangement. With the passivant: In HSE06 the far atoms' potential fits the model of charge +5 and +4 poorly, so its correction is less sure.", "HSE06": 1.48, "HISS": 2.24, "TASK": 0.41, "r²SCAN": 0.68}, {"member": "N", "note": "In HSE06 these two charges are never the lowest together. In HSE06's charge +5 the passivant has left the vacancy's neighbours, and bonds only to O216. That charge's energies and levels are those of the open vacancy with the passivant beside it. In HSE06's charge +4 the passivant has left the vacancy's neighbours, and bonds only to O216. That charge's energies and levels are those of the open vacancy with the passivant beside it. Bare: In HSE06 charge +2 lies 0.25 eV lower, by its relaxation alone, once the defect has moved to a site nearby, which isn't counted here. Bare: In HSE06 these atoms have left their sites in the clean stack, by up to 1.8 Å: in charge +2, +1 and 0, Al178. The energies and levels of such a charge include that rearrangement. Bare: In charge +2 the atoms ended in different forms in HSE06 and r²SCAN, so part of their difference is one of structure. Bare: In HSE06's charge +2, +1 and 0 the stack has rebonded well beyond the defect, and an atom over 5 Å away has moved by over 1 Å. Its energy and levels include that rearrangement. With the passivant: In HSE06 these atoms have left their sites in the clean stack, by up to 2.9 Å: in charge +5, Ga11, Al178 and O216; in charge +4, Ga11 and Al178; in charge +3, +2 and +1, O137 and Al178. The energies and levels of such a charge include that rearrangement. With the passivant: In HSE06's charge +5, +4, +3, +2 and +1 the stack has rebonded well beyond the defect, and an atom over 5 Å away has moved by over 1 Å. Its energy and levels include that rearrangement. With the passivant: In HSE06 the far atoms' potential fits the model of charge +5 poorly, so its correction is less sure. ", "HSE06": 0.6, "HISS": 0.93, "TASK": -0.33, "r²SCAN": -0.39}, {"member": "NH", "note": "In HSE06 these two charges are never the lowest together. In HSE06's charge +6 the group has come apart, as H272 has left it. In HSE06's charge +5 the group has come apart, as H272 has left it. In HSE06's charge +4 the group has come apart, as H272 has left it. In HSE06's charge +2 the group has come apart, as H272 has left it. In HSE06's charge +5 and +4 the passivated vacancy has moved or spread, by the test that the bare one has. Such a charge's energies and levels include that rearrangement. Bare: In HSE06 charge +2 lies 0.25 eV lower, by its relaxation alone, once the defect has moved to a site nearby, which isn't counted here. Bare: In HSE06 these atoms have left their sites in the clean stack, by up to 1.8 Å: in charge +2, +1 and 0, Al178. The energies and levels of such a charge include that rearrangement. Bare: In charge +2 the atoms ended in different forms in HSE06 and r²SCAN, so part of their difference is one of structure. Bare: In HSE06's charge +2, +1 and 0 the stack has rebonded well beyond the defect, and an atom over 5 Å away has moved by over 1 Å. Its energy and levels include that rearrangement. With the passivant: In HSE06 these atoms have left their sites in the clean stack, by up to 2.9 Å: in charge +6 and +5, Zn59, O137 and O240; in charge +4, N271, Zn59 and O240. The energies and levels of such a charge include that rearrangement. With the passivant: In charge +6 the atoms ended in different forms in HSE06 and r²SCAN, so part of their difference is one of structure. With the passivant: In HSE06's charge +6, +5 and +4 the stack has rebonded well beyond the defect, and an atom over 5 Å away has moved by over 1 Å. Its energy and levels include that rearrangement. With the passivant: In HSE06 the far atoms' potential fits the model of charge +6 and +5 poorly, so its correction is less sure.", "HISS": 0.7, "TASK": -0.66, "r²SCAN": -0.38}, {"member": "S", "note": "In HSE06 these two charges are never the lowest together. In HSE06's charge +6 the passivant has left the vacancy's neighbours, and bonds only to O199, O122 and O205. That charge's energies and levels are those of the open vacancy with the passivant beside it. Bare: In HSE06 charge +2 lies 0.25 eV lower, by its relaxation alone, once the defect has moved to a site nearby, which isn't counted here. Bare: In HSE06 these atoms have left their sites in the clean stack, by up to 1.8 Å: in charge +2, +1 and 0, Al178. The energies and levels of such a charge include that rearrangement. Bare: In charge +2 the atoms ended in different forms in HSE06 and r²SCAN, so part of their difference is one of structure. Bare: In HSE06's charge +2, +1 and 0 the stack has rebonded well beyond the defect, and an atom over 5 Å away has moved by over 1 Å. Its energy and levels include that rearrangement. With the passivant: In HSE06 these atoms have left their sites in the clean stack, by up to 1.7 Å: in charge +6 and +2, Al164 and Al178; in charge +1, Al164. The energies and levels of such a charge include that rearrangement. With the passivant: In HSE06's charge +6 the stack has rebonded well beyond the defect, and an atom over 5 Å away has moved by over 1 Å. Its energy and levels include that rearrangement. With the passivant: In HSE06 the far atoms' potential fits the model of charge +6 poorly, so its correction is less sure.", "HSE06": 0.79, "HISS": 1.16, "TASK": 0.07, "r²SCAN": 0.02}]}, {"quantity": "the level +6/0 with the passivant, in eV over the valence edge of amorphous InGaZnO₄", "methods_and_checks": ["Plane-wave PAW DFT, with waves that fade out about a cutoff of 510 eV and end at 561, the one k-point (¼, ¼, ¼) and 0.01 eV of Gaussian smearing. The meta-GGA r²SCAN and the screened hybrid HSE06 each relaxed all the atoms, at a fixed lattice. The learned potential PET-MAD proposed the forms. Each defect is in its lowest held charge, and a group such as OH is whole unless a note says otherwise. A layer's band edges are calculated apart, in the same functional on a k-mesh, and lined up by the potential at its inner atoms. They are the bulk material's, and lack a thin layer's confinement, though a monolayer's are those of the lone sheet. A crystal's have r²SCAN's shift from spin–orbit coupling, which nothing else has, and a glass's lie in the tails of its bands. Against 10 measured activation energies of H₂'s reaction with dangling bonds and of the H's loss, with zero-point terms, HSE06 was 0.35 eV off on average (16% of their size). That missed our marks, but beat predicting no change between like cases. The others' mean misses were: HISS 0.36 eV (17%), r²SCAN 0.39 eV (18%). At the Si and Ge of a channel, its barriers counted from H₂ in the gas were on average 0.33 eV too low (21%), and its energies to free an H atom 0.48 eV too high (18%). Some of the measured barriers count from H₂ dissolved in the oxide, which could move that first error by 0.1 eV (6%) either way. Those are all in Si, SiGe, SiC or SiO₂, and no other material's, passivant's or step's energy was checked. r²SCAN's anharmonic X–H stretches were on average 2.6% from 12 measured ones, some of them on free surfaces. That failed our check, as it did no better between like cases than predicting no change. Against 10 measured levels of dangling bonds at Si and SiC under SiO₂, HSE06 was 0.58 eV off on average (28% of the gap). That failed our check, as it did no better between like cases than predicting no change. On Si its +1/0 levels were on average 0.31 eV too low (28%), and its 0/−1 levels 0.13 eV too high (12%). Against 46 measured levels of main-group defects in bulk crystals, placed in the middle of such stacks' channels, HSE06 gave a value for 43, and was 0.13 eV off on average (7% of the gap). That missed our marks, but beat predicting no change between like cases. Against 24 measured levels of transition metals placed likewise, HSE06 was 0.18 eV off on average (13% of the gap). That passed our check. Against 9 measured levels in insulators, which are less surely assigned, HSE06 gave a value for 7, and was 0.54 eV off on average (8% of the insulator's calculated gap), mostly too low. That missed our marks, but beat predicting no change between like cases. Against 36 measured valence offsets at insulators, HSE06 was 0.73 eV off on average (36% of their size), mostly too low. That missed our marks, but beat predicting no change between like cases. HSE06's isotropic hyperfine couplings were a median of 22% from 9 measured ones. That missed our marks, but beat predicting no change between like cases. For amorphous Al₂O₃ on amorphous InGaZnO₄, the HSE06 barrier for holes from amorphous InGaZnO₄ into amorphous Al₂O₃, as a mean over its interfaces, is 1.21 eV (127%) under one laboratory's measurement, and has the opposite sign, so which side's band edge is the higher is probably wrong here."], "members": [{"member": "NH", "note": "In HSE06's charge +6 the group has come apart, as H272 has left it. In HSE06's charge +5 the group has come apart, as H272 has left it. In HSE06's charge +4 the group has come apart, as H272 has left it. In HSE06's charge +2 the group has come apart, as H272 has left it. In HSE06's charge +5 and +4 the passivated vacancy has moved or spread, by the test that the bare one has. Such a charge's energies and levels include that rearrangement. Bare: In HSE06 charge +2 lies 0.25 eV lower, by its relaxation alone, once the defect has moved to a site nearby, which isn't counted here. Bare: In HSE06 these atoms have left their sites in the clean stack, by up to 1.8 Å: in charge +2, +1 and 0, Al178. The energies and levels of such a charge include that rearrangement. Bare: In charge +2 the atoms ended in different forms in HSE06 and r²SCAN, so part of their difference is one of structure. Bare: In HSE06's charge +2, +1 and 0 the stack has rebonded well beyond the defect, and an atom over 5 Å away has moved by over 1 Å. Its energy and levels include that rearrangement. With the passivant: In HSE06 these atoms have left their sites in the clean stack, by up to 2.9 Å: in charge +6 and +5, Zn59, O137 and O240; in charge +4, N271, Zn59 and O240. The energies and levels of such a charge include that rearrangement. With the passivant: In charge +6 the atoms ended in different forms in HSE06 and r²SCAN, so part of their difference is one of structure. With the passivant: In HSE06's charge +6, +5 and +4 the stack has rebonded well beyond the defect, and an atom over 5 Å away has moved by over 1 Å. Its energy and levels include that rearrangement. With the passivant: In HSE06 the far atoms' potential fits the model of charge +6 and +5 poorly, so its correction is less sure.", "HSE06": 0.83, "HISS": 1.35, "TASK": -0.21}, {"member": "S", "note": "In HSE06's charge +6 the passivant has left the vacancy's neighbours, and bonds only to O199, O122 and O205. That charge's energies and levels are those of the open vacancy with the passivant beside it. Bare: In HSE06 charge +2 lies 0.25 eV lower, by its relaxation alone, once the defect has moved to a site nearby, which isn't counted here. Bare: In HSE06 these atoms have left their sites in the clean stack, by up to 1.8 Å: in charge +2, +1 and 0, Al178. The energies and levels of such a charge include that rearrangement. Bare: In charge +2 the atoms ended in different forms in HSE06 and r²SCAN, so part of their difference is one of structure. Bare: In HSE06's charge +2, +1 and 0 the stack has rebonded well beyond the defect, and an atom over 5 Å away has moved by over 1 Å. Its energy and levels include that rearrangement. With the passivant: In HSE06 these atoms have left their sites in the clean stack, by up to 1.7 Å: in charge +6 and +2, Al164 and Al178; in charge +1, Al164. The energies and levels of such a charge include that rearrangement. With the passivant: In HSE06's charge +6 the stack has rebonded well beyond the defect, and an atom over 5 Å away has moved by over 1 Å. Its energy and levels include that rearrangement. With the passivant: In HSE06 the far atoms' potential fits the model of charge +6 poorly, so its correction is less sure.", "HISS": 2.2, "TASK": 0.63, "r²SCAN": 0.71}]}]}